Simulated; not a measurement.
{"material": "Na in Ti at 800 K", "family": "solutes at the grain boundaries of liners, plugs and other chip metals", "design": {"metal": "Ti", "solute": "Na", "kelvin": 800}, "subject": "A solute's segregation to high-angle grain boundaries of a metal", "method": "The DFT code: r²SCAN with PAW at 420 eV and Gaussian smearing of 0.2 eV, extrapolated to none, with spin where the host is Co, and a starting spin on solutes that may keep one. One solute lies in a crystal of 96 to 128 atoms, or at one of three high-angle boundaries in a periodic bicrystal of 80 to 112. The learned potential PET-OMat (or PET-MAD, for Ti, and for O and F in Co, Mo and W) picks up to four sites at each, and DFT relaxes them. The boundaries' widths, the harmonic vibrations and the thermal expansion come from such a potential. White and Coghlan's isotherm combines the sites. Each energy is corrected, from DFT's stress, for the strain that the cell would release if the grain could swell or the boundary widen. The boundary's stiffness is the potential's.", "check_against_measurements": {"summary": "No usable free energy of one solute was found measured in any of these metals, so the checks are on others. On fourteen pairs in Cu, Ni, Al, Pt and Nb, the change between two solutes was 0.28 eV off, against 0.46 for predicting no change, and on ten in Fe it was 0.55 against 0.35, mostly since P and S were 1.1 and 0.7 eV too strong, with nearly every large change in the right direction. The measured values were about 0.6 of ours, so the error grows with the strength. Four pairs in hcp metals were checked, which is too few for a verdict. Ca and Y in Mg (−0.37 and −0.25 eV) were near the −0.32 and −0.27 that we derived from single boundaries' profiles (Mouhib 2024, whose own value from the peak is about −0.16, and Robson 2016). Co and Cr in Zr were too strong by 1.2 and 0.5 eV, against tracer diffusion's −0.07 and 0 (Corvalán Moya 2007), and the cause is unchecked. In an as-grown Ru film, which needn't be at equilibrium, one impurity that segregates in our calculation wasn't enriched at the boundaries (Wang and co-workers). Nothing checks the deepest site or the added volume, and the clean boundaries' energies, which the reports print, failed a check against hot metals, by threefold in W and Mo.", "properties": {"free energy of segregation to the boundaries": {"bar": "unchecked", "least_change_taken_as_resolved": "0.7 eV"}}, "failed": {"a clean boundary's energy": "an error in a change of 0.60 in the logarithm, against a bar of 0.30 and 0.50 for predicting no change"}}, "limits": "Three ordered boundaries stand for a polycrystal's. The sites fill independently, so solutes neither attract nor repel one another, beyond their own images 5 to 10 Å away. Whether the solute would dissolve or precipitate isn't tested. A site is set aside if the boundary rebuilds around it and stays so without the solute. In the small cell one grain can slide about 1 Å towards a solute. Such sites are kept, and their number is rough. A solute with no preference comes out near −0.05 eV, since the sites that are counted can make several monolayers. The boundaries in Ti, hcp Co and Au include twins or other boundaries of low energy, since some that are more general rebuild in the potential. r²SCAN in the DFT code gives hcp Co a fault of −75 mJ/m², against a measured 27 (Korner 1983), and magnetises Pd, which is held nonmagnetic here. The causes are unchecked. A solute with spin starts from one state in each cell, and no lower one is sought. In test cells of non-magnetic metals, of which only Cu's had a grain boundary, other starts lowered none by more than 0.13 eV, except Co in Au (0.7 eV). At the twist boundaries of Ti and hcp Co, the k-mesh lacks some of the cell's symmetry along its long axis, which the DFT code may warn of. The effect wasn't measured.", "values": [{"property": "volume that one dissolved atom adds", "value": 5.23, "unit": "Å³"}, {"property": "free energy of segregation to the boundaries", "value": -0.254, "unit": "eV"}, {"property": "segregation energy at the deepest site that was calculated", "value": -0.279, "unit": "eV"}], "free_energy_of_segregation_eV_by_kelvin": {"400": -0.217, "500": -0.224, "600": -0.232, "700": -0.242, "800": -0.254, "900": -0.266}, "report": "Ti is hcp here, with a = 2.935 Å, c = 4.637 Å and a bulk modulus of 118 GPa.\nIn the grain, Na (in place of one Ti, 12 neighbours at 2.94–2.99 Å and the next at 4.11) changes the volume by +5.23 Å³, or +30% of one Ti atom's. The learned potential PET-MAD relaxed that cell, and r²SCAN relaxed it further.\nThe energy to move one Na from the grain to each site, without vibrations, so that a negative one attracts it. The learned potential PET-MAD picked and first relaxed these sites, and r²SCAN in the DFT code relaxed them further wherever its forces asked for that. A site's number names a place in that clean boundary, and is the same for every solute in this metal. Its count can take in other sites that are nearly alike.\n  Σ13(31-40) tilt, clean 0.84 J/m² at 0 K:\n    -0.22 eV, counted as 4.1 sites/nm² (in place of one Ti, 0.2 Å from site 14, 12 neighbours at 2.71–3.28 Å and the next at 3.81)\n    -0.03 eV, counted as 4.1 sites/nm² (in place of one Ti, 0.2 Å from site 16, 12 neighbours at 2.74–3.14 Å and the next at 3.95)\n    -0.02 eV, counted as 4.1 sites/nm² (in place of one Ti, 0.2 Å from site 12, 12 neighbours at 2.76–3.26 Å and the next at 3.76)\n  (10-11) twin, clean 0.12 J/m² at 0 K:\n    -0.10 eV, counted as 6.4 sites/nm² (in place of one Ti, 0.0 Å from site 1, with like sites only 2.94 Å apart, 13 neighbours at 2.85–3.22 Å and the next at 4.02)\n    -0.07 eV, counted as 25.8 sites/nm² (in place of one Ti, 0.0 Å from site 5, with like sites only 2.82 Å apart, 12 neighbours at 2.80–3.06 Å and the next at 4.03)\n    +0.03 eV, counted as 19.3 sites/nm² (in place of one Ti, 0.0 Å from site 8, with like sites only 2.87 Å apart, 12 neighbours at 2.90–3.01 Å and the next at 4.09)\n  Σ7(0001) twist, clean 0.39 J/m² at 0 K:\n    -0.28 eV, counted as 3.8 sites/nm² (in place of one Ti, 0.1 Å from site 1, with like sites only 2.60 Å apart, 10 neighbours at 2.61–3.12 Å and the next at 3.84)\n    -0.20 eV, counted as 23.0 sites/nm² (in place of one Ti, 0.2 Å from site 2, with like sites only 2.93 Å apart, 12 neighbours at 2.69–3.43 Å and the next at 3.86)\n    -0.06 eV, counted as 3.8 sites/nm² (in place of one Ti, 0.1 Å from site 7, with like sites only 2.86 Å apart, 12 neighbours at 2.95–3.01 Å and the next at 4.06)\nTo the three boundaries together, at 800 K and a quarter of a monolayer, the free energy of segregation is -0.25 eV. It would be -0.21 without the vibrations and thermal expansion, which are the learned potential's, on the structures that it relaxed.", "cells": [{"cell": "clean grain", "k_mesh": [5, 5, 4], "energy_eV": -240419.26746947475, "stress_GPa": [[-0.0823, -0.0, 0.0], [-0.0, -0.0823, 0.0], [0.0, 0.0, -0.0944]], "total_site_moment_bohr_magnetons": 0.0, "start_made_by": "the ideal lattice", "start_angstrom": {"symbols": ["Ti", "Ti", "Ti", "Ti", "Ti", "Ti", "Ti", "Ti", "Ti", "Ti", "Ti", "Ti", "Ti", "Ti", "Ti", "Ti", "Ti", "Ti", "Ti", "Ti", "Ti", "Ti", "Ti", "Ti", "Ti", "Ti", "Ti", "Ti", "Ti", "Ti", "Ti", "Ti", "Ti", "Ti", "Ti", "Ti", "Ti", "Ti", "Ti", "Ti", "Ti", "Ti", "Ti", "Ti", "Ti", "Ti", "Ti", "Ti", "Ti", "Ti", "Ti", "Ti", "Ti", "Ti", "Ti", "Ti", "Ti", "Ti", "Ti", "Ti", "Ti", "Ti", "Ti", "Ti", "Ti", "Ti", "Ti", "Ti", "Ti", "Ti", "Ti", "Ti", "Ti", "Ti", "Ti", "Ti", "Ti", "Ti", "Ti", "Ti", "Ti", "Ti", "Ti", "Ti", "Ti", "Ti", "Ti", "Ti", "Ti", "Ti", "Ti", "Ti", "Ti", "Ti", "Ti", "Ti"], "cell": [[11.7404, 0.0, 0.0], [-5.8702, 10.167485, 0.0], [0.0, 0.0, 13.9107]], "positions": [[0.0, 0.0, 0.0], [0.0, 1.694581, 2.31845], [0.0, 0.0, 4.6369], [0.0, 1.694581, 6.95535], [0.0, 0.0, 9.2738], [0.0, 1.694581, 11.59225], [-1.46755, 2.541871, 0.0], [-1.46755, 4.236452, 2.31845], [-1.46755, 2.541871, 4.6369], [-1.46755, 4.236452, 6.95535], [-1.46755, 2.541871, 9.2738], [-1.46755, 4.236452, 11.59225], [-2.9351, 5.083742, 0.0], [-2.9351, 6.778323, 2.31845], [-2.9351, 5.083742, 4.6369], [-2.9351, 6.778323, 6.95535], [-2.9351, 5.083742, 9.2738], [-2.9351, 6.778323, 11.59225], [-4.40265, 7.625613, 0.0], [-4.40265, 9.320194, 2.31845], [-4.40265, 7.625613, 4.6369], [-4.40265, 9.320194, 6.95535], [-4.40265, 7.625613, 9.2738], [-4.40265, 9.320194, 11.59225], [2.9351, 0.0, 0.0], [2.9351, 1.694581, 2.31845], [2.9351, 0.0, 4.6369], [2.9351, 1.694581, 6.95535], [2.9351, 0.0, 9.2738], [2.9351, 1.694581, 11.59225], [1.46755, 2.541871, 0.0], [1.46755, 4.236452, 2.31845], [1.46755, 2.541871, 4.6369], [1.46755, 4.236452, 6.95535], [1.46755, 2.541871, 9.2738], [1.46755, 4.236452, 11.59225], [0.0, 5.083742, 0.0], [0.0, 6.778323, 2.31845], [0.0, 5.083742, 4.6369], [0.0, 6.778323, 6.95535], [0.0, 5.083742, 9.2738], [0.0, 6.778323, 11.59225], [-1.46755, 7.625613, 0.0], [-1.46755, 9.320194, 2.31845], [-1.46755, 7.625613, 4.6369], [-1.46755, 9.320194, 6.95535], [-1.46755, 7.625613, 9.2738], [-1.46755, 9.320194, 11.59225], [5.8702, 0.0, 0.0], [5.8702, 1.694581, 2.31845], [5.8702, 0.0, 4.6369], [5.8702, 1.694581, 6.95535], [5.8702, 0.0, 9.2738], [5.8702, 1.694581, 11.59225], [4.40265, 2.541871, 0.0], [4.40265, 4.236452, 2.31845], [4.40265, 2.541871, 4.6369], [4.40265, 4.236452, 6.95535], [4.40265, 2.541871, 9.2738], [4.40265, 4.236452, 11.59225], [2.9351, 5.083742, 0.0], [2.9351, 6.778323, 2.31845], [2.9351, 5.083742, 4.6369], [2.9351, 6.778323, 6.95535], [2.9351, 5.083742, 9.2738], [2.9351, 6.778323, 11.59225], [1.46755, 7.625613, 0.0], [1.46755, 9.320194, 2.31845], [1.46755, 7.625613, 4.6369], [1.46755, 9.320194, 6.95535], [1.46755, 7.625613, 9.2738], [1.46755, 9.320194, 11.59225], [8.8053, 0.0, 0.0], [8.8053, 1.694581, 2.31845], [8.8053, 0.0, 4.6369], [8.8053, 1.694581, 6.95535], [8.8053, 0.0, 9.2738], [8.8053, 1.694581, 11.59225], [7.33775, 2.541871, 0.0], [7.33775, 4.236452, 2.31845], [7.33775, 2.541871, 4.6369], [7.33775, 4.236452, 6.95535], [7.33775, 2.541871, 9.2738], [7.33775, 4.236452, 11.59225], [5.8702, 5.083742, 0.0], [5.8702, 6.778323, 2.31845], [5.8702, 5.083742, 4.6369], [5.8702, 6.778323, 6.95535], [5.8702, 5.083742, 9.2738], [5.8702, 6.778323, 11.59225], [4.40265, 7.625613, 0.0], [4.40265, 9.320194, 2.31845], [4.40265, 7.625613, 4.6369], [4.40265, 9.320194, 6.95535], [4.40265, 7.625613, 9.2738], [4.40265, 9.320194, 11.59225]]}, "relaxed_by_dft_angstrom": {"symbols": ["Ti", "Ti", "Ti", "Ti", "Ti", "Ti", "Ti", "Ti", "Ti", "Ti", "Ti", "Ti", "Ti", "Ti", "Ti", "Ti", "Ti", "Ti", "Ti", "Ti", "Ti", "Ti", "Ti", "Ti", "Ti", "Ti", "Ti", "Ti", "Ti", "Ti", "Ti", "Ti", "Ti", "Ti", "Ti", "Ti", "Ti", "Ti", "Ti", "Ti", "Ti", "Ti", "Ti", "Ti", "Ti", "Ti", "Ti", "Ti", "Ti", "Ti", "Ti", "Ti", "Ti", "Ti", "Ti", "Ti", "Ti", "Ti", "Ti", "Ti", "Ti", "Ti", "Ti", "Ti", "Ti", "Ti", "Ti", "Ti", "Ti", "Ti", "Ti", "Ti", "Ti", "Ti", "Ti", "Ti", "Ti", "Ti", "Ti", "Ti", "Ti", "Ti", "Ti", "Ti", "Ti", "Ti", "Ti", "Ti", "Ti", "Ti", "Ti", "Ti", "Ti", "Ti", "Ti", "Ti"], "cell": [[11.7404, 0.0, 0.0], [-5.8702, 10.167485, 0.0], [0.0, 0.0, 13.9107]], "positions": [[-0.0, -0.0, -0.0], [0.0, 1.694581, 2.31845], [-0.0, -0.0, 4.6369], [0.0, 1.694581, 6.95535], [-0.0, -0.0, 9.2738], [0.0, 1.694581, 11.59225], [-1.46755, 2.541871, -0.0], [-1.46755, 4.236452, 2.31845], [-1.46755, 2.541871, 4.6369], [-1.46755, 4.236452, 6.95535], [-1.46755, 2.541871, 9.2738], [-1.46755, 4.236452, 11.59225], [-2.9351, 5.083742, -0.0], [-2.9351, 6.778323, 2.31845], [-2.9351, 5.083742, 4.6369], [-2.9351, 6.778323, 6.95535], [-2.9351, 5.083742, 9.2738], [-2.9351, 6.778323, 11.59225], [-4.40265, 7.625613, -0.0], [-4.40265, 9.320194, 2.31845], [-4.40265, 7.625613, 4.6369], [-4.40265, 9.320194, 6.95535], [-4.40265, 7.625613, 9.2738], [-4.40265, 9.320194, 11.59225], [2.9351, -0.0, -0.0], [2.9351, 1.694581, 2.31845], [2.9351, -0.0, 4.6369], [2.9351, 1.694581, 6.95535], [2.9351, -0.0, 9.2738], [2.9351, 1.694581, 11.59225], [1.46755, 2.541871, -0.0], [1.46755, 4.236452, 2.31845], [1.46755, 2.541871, 4.6369], [1.46755, 4.236452, 6.95535], [1.46755, 2.541871, 9.2738], [1.46755, 4.236452, 11.59225], [-0.0, 5.083742, -0.0], [-0.0, 6.778323, 2.31845], [-0.0, 5.083742, 4.6369], [-0.0, 6.778323, 6.95535], [-0.0, 5.083742, 9.2738], [-0.0, 6.778323, 11.59225], [-1.46755, 7.625613, -0.0], [-1.46755, 9.320194, 2.31845], [-1.46755, 7.625613, 4.6369], [-1.46755, 9.320194, 6.95535], [-1.46755, 7.625613, 9.2738], [-1.46755, 9.320194, 11.59225], [5.8702, -0.0, -0.0], [5.8702, 1.694581, 2.31845], [5.8702, -0.0, 4.6369], [5.8702, 1.694581, 6.95535], [5.8702, -0.0, 9.2738], [5.8702, 1.694581, 11.59225], [4.40265, 2.541871, -0.0], [4.40265, 4.236452, 2.31845], [4.40265, 2.541871, 4.6369], [4.40265, 4.236452, 6.95535], [4.40265, 2.541871, 9.2738], [4.40265, 4.236452, 11.59225], [2.9351, 5.083742, -0.0], [2.9351, 6.778323, 2.31845], [2.9351, 5.083742, 4.6369], [2.9351, 6.778323, 6.95535], [2.9351, 5.083742, 9.2738], [2.9351, 6.778323, 11.59225], [1.46755, 7.625613, -0.0], [1.46755, 9.320194, 2.31845], [1.46755, 7.625613, 4.6369], [1.46755, 9.320194, 6.95535], [1.46755, 7.625613, 9.2738], [1.46755, 9.320194, 11.59225], [8.8053, -0.0, -0.0], [8.8053, 1.694581, 2.31845], [8.8053, -0.0, 4.6369], [8.8053, 1.694581, 6.95535], [8.8053, -0.0, 9.2738], [8.8053, 1.694581, 11.59225], [7.33775, 2.541871, -0.0], [7.33775, 4.236452, 2.31845], [7.33775, 2.541871, 4.6369], [7.33775, 4.236452, 6.95535], [7.33775, 2.541871, 9.2738], [7.33775, 4.236452, 11.59225], [5.8702, 5.083742, -0.0], [5.8702, 6.778323, 2.31845], [5.8702, 5.083742, 4.6369], [5.8702, 6.778323, 6.95535], [5.8702, 5.083742, 9.2738], [5.8702, 6.778323, 11.59225], [4.40265, 7.625613, -0.0], [4.40265, 9.320194, 2.31845], [4.40265, 7.625613, 4.6369], [4.40265, 9.320194, 6.95535], [4.40265, 7.625613, 9.2738], [4.40265, 9.320194, 11.59225]]}}, {"cell": "grain with one Na", "site": "in place of one Ti, 12 neighbours at 2.94–2.99 Å and the next at 4.11", "energy_from_the_grain_eV": 0.0, "k_mesh": [5, 5, 4], "energy_eV": -239401.05187405375, "stress_GPa": [[-0.4419, -0.0, -0.0], [-0.0, -0.4419, -0.0], [-0.0, -0.0, -0.4854]], "total_site_moment_bohr_magnetons": 0.0, "start_made_by": "relaxation in the learned potential PET-MAD", "start_angstrom": {"symbols": ["Na", "Ti", "Ti", "Ti", "Ti", "Ti", "Ti", "Ti", "Ti", "Ti", "Ti", "Ti", "Ti", "Ti", "Ti", "Ti", "Ti", "Ti", "Ti", "Ti", "Ti", "Ti", "Ti", "Ti", "Ti", "Ti", "Ti", "Ti", "Ti", "Ti", "Ti", "Ti", "Ti", "Ti", "Ti", "Ti", "Ti", "Ti", "Ti", "Ti", "Ti", "Ti", "Ti", "Ti", "Ti", "Ti", "Ti", "Ti", "Ti", "Ti", "Ti", "Ti", "Ti", "Ti", "Ti", "Ti", "Ti", "Ti", "Ti", "Ti", "Ti", "Ti", "Ti", "Ti", "Ti", "Ti", "Ti", "Ti", "Ti", "Ti", "Ti", "Ti", "Ti", "Ti", "Ti", "Ti", "Ti", "Ti", "Ti", "Ti", "Ti", "Ti", "Ti", "Ti", "Ti", "Ti", "Ti", "Ti", "Ti", "Ti", "Ti", "Ti", "Ti", "Ti", "Ti", "Ti"], "cell": [[11.7404, 0.0, 0.0], [-5.8702, 10.167485, 0.0], [0.0, 0.0, 13.9107]], "positions": [[0.000944, 0.003896, 0.004883], [0.000944, 1.746028, 2.370707], [0.000944, 0.003896, 4.597328], [0.000944, 1.684261, 6.960233], [0.000944, 0.003896, 9.323138], [0.000944, 1.746028, 11.549759], [-1.523736, 2.576784, 0.004883], [-1.474285, 4.241306, 2.327687], [-1.468211, 2.548389, 4.654645], [-1.459885, 4.243459, 6.960233], [-1.468211, 2.548389, 9.265822], [-1.474285, 4.241306, 11.592779], [-2.923378, 5.093861, 0.004883], [-2.937166, 6.77509, 2.327687], [-2.936634, 5.086208, 4.64636], [-2.928102, 6.786485, 6.960233], [-2.936634, 5.086208, 9.274106], [-2.937166, 6.77509, 11.592779], [-4.40341, 7.564525, 0.004883], [-4.360526, 9.300315, 2.370707], [-4.400238, 7.626809, 4.654645], [-4.414017, 9.331199, 6.960233], [-4.400238, 7.626809, 9.265822], [-4.360526, 9.300315, 11.549759], [2.99147, 0.037864, 0.004883], [2.918173, 1.688159, 2.329383], [2.939117, 0.003976, 4.654645], [2.946614, 1.70458, 6.960233], [2.939117, 0.003976, 9.265822], [2.918173, 1.688159, 11.591083], [1.525624, 2.576784, 0.004883], [1.476173, 4.241306, 2.327687], [1.470099, 2.548389, 4.654645], [1.461773, 4.243459, 6.960233], [1.470099, 2.548389, 9.265822], [1.476173, 4.241306, 11.592779], [0.000944, 5.07053, 0.004883], [0.000944, 6.782219, 2.314408], [0.000944, 5.090774, 4.638874], [0.000944, 6.782219, 6.960233], [0.000944, 5.090774, 9.281592], [0.000944, 6.782219, 11.606058], [-1.481422, 7.638064, 0.004883], [-1.461937, 9.330262, 2.327687], [-1.46389, 7.627942, 4.638874], [-1.467273, 9.316715, 6.960233], [-1.46389, 7.627942, 9.281592], [-1.461937, 9.330262, 11.592779], [5.871144, -0.008549, 0.004883], [5.871144, 1.694617, 2.316688], [5.871144, 0.006757, 4.64636], [5.871144, 1.699027, 6.960233], [5.871144, 0.006757, 9.274106], [5.871144, 1.694617, 11.603778], [4.400012, 2.543699, 0.004883], [4.400251, 4.242278, 2.316688], [4.406717, 2.54757, 4.639418], [4.40407, 4.240073, 6.960233], [4.406717, 2.54757, 9.281048], [4.400251, 4.242278, 11.603778], [2.925266, 5.093861, 0.004883], [2.939054, 6.77509, 2.327687], [2.938522, 5.086208, 4.64636], [2.92999, 6.786485, 6.960233], [2.938522, 5.086208, 9.274106], [2.939054, 6.77509, 11.592779], [1.48331, 7.638064, 0.004883], [1.463825, 9.330262, 2.327687], [1.465778, 7.627942, 4.638874], [1.469161, 9.316715, 6.960233], [1.465778, 7.627942, 9.281592], [1.463825, 9.330262, 11.592779], [8.750818, 0.037864, 0.004883], [8.824115, 1.688159, 2.329383], [8.803171, 0.003976, 4.654645], [8.795674, 1.70458, 6.960233], [8.803171, 0.003976, 9.265822], [8.824115, 1.688159, 11.591083], [7.342276, 2.543699, 0.004883], [7.342037, 4.242278, 2.316688], [7.335571, 2.54757, 4.639418], [7.338218, 4.240073, 6.960233], [7.335571, 2.54757, 9.281048], [7.342037, 4.242278, 11.603778], [5.871144, 5.091774, 0.004883], [5.871144, 6.802855, 2.329383], [5.871144, 5.084033, 4.639418], [5.871144, 6.770014, 6.960233], [5.871144, 5.084033, 9.281048], [5.871144, 6.802855, 11.591083], [4.405298, 7.564525, 0.004883], [4.362414, 9.300315, 2.370707], [4.402126, 7.626809, 4.654645], [4.415905, 9.331199, 6.960233], [4.402126, 7.626809, 9.265822], [4.362414, 9.300315, 11.549759]]}, "relaxed_by_dft_angstrom": {"symbols": ["Na", "Ti", "Ti", "Ti", "Ti", "Ti", "Ti", "Ti", "Ti", "Ti", "Ti", "Ti", "Ti", "Ti", "Ti", "Ti", "Ti", "Ti", "Ti", "Ti", "Ti", "Ti", "Ti", "Ti", "Ti", "Ti", "Ti", "Ti", "Ti", "Ti", "Ti", "Ti", "Ti", "Ti", "Ti", "Ti", "Ti", "Ti", "Ti", "Ti", "Ti", "Ti", "Ti", "Ti", "Ti", "Ti", "Ti", "Ti", "Ti", "Ti", "Ti", "Ti", "Ti", "Ti", "Ti", "Ti", "Ti", "Ti", "Ti", "Ti", "Ti", "Ti", "Ti", "Ti", "Ti", "Ti", "Ti", "Ti", "Ti", "Ti", "Ti", "Ti", "Ti", "Ti", "Ti", "Ti", "Ti", "Ti", "Ti", "Ti", "Ti", "Ti", "Ti", "Ti", "Ti", "Ti", "Ti", "Ti", "Ti", "Ti", "Ti", "Ti", "Ti", "Ti", "Ti", "Ti"], "cell": [[11.7404, 0.0, 0.0], [-5.8702, 10.167485, 0.0], [0.0, 0.0, 13.9107]], "positions": [[0.000944, 0.003896, 0.004883], [0.000944, 1.765176, 2.359612], [0.000944, 0.003896, 4.5545], [0.000944, 1.663351, 6.960233], [0.000944, 0.003896, 9.365966], [0.000944, 1.765176, 11.560854], [-1.52297, 2.579416, 0.004883], [-1.47839, 4.241633, 2.337515], [-1.462305, 2.546838, 4.662229], [-1.453034, 4.245143, 6.960233], [-1.462305, 2.546838, 9.258237], [-1.47839, 4.241633, 11.582951], [-2.921754, 5.094799, 0.004883], [-2.938935, 6.771371, 2.337515], [-2.94023, 5.084132, 4.651936], [-2.923217, 6.791576, 6.960233], [-2.94023, 5.084132, 9.268531], [-2.938935, 6.771371, 11.582951], [-4.400748, 7.563873, 0.004883], [-4.343943, 9.290741, 2.359612], [-4.398628, 7.6327, 4.662229], [-4.432126, 9.341653, 6.960233], [-4.398628, 7.6327, 9.258237], [-4.343943, 9.290741, 11.560854], [2.993367, 0.035885, 0.004883], [2.925642, 1.692471, 2.351784], [2.93482, -0.000364, 4.662229], [2.956228, 1.71013, 6.960233], [2.93482, -0.000364, 9.258237], [2.925642, 1.692471, 11.568682], [1.524858, 2.579416, 0.004883], [1.480278, 4.241633, 2.337515], [1.464193, 2.546838, 4.662229], [1.454922, 4.245143, 6.960233], [1.464193, 2.546838, 9.258237], [1.480278, 4.241633, 11.582951], [0.000944, 5.065919, 0.004883], [0.000944, 6.782219, 2.306181], [0.000944, 5.096955, 4.633385], [0.000944, 6.782219, 6.960233], [0.000944, 5.096955, 9.287081], [0.000944, 6.782219, 11.614285], [-1.485416, 7.64037, 0.004883], [-1.459601, 9.333653, 2.337515], [-1.458538, 7.624852, 4.633385], [-1.469239, 9.309939, 6.960233], [-1.458538, 7.624852, 9.287081], [-1.459601, 9.333653, 11.582951], [5.871144, -0.010425, 0.004883], [5.871144, 1.698738, 2.320273], [5.871144, 0.01091, 4.651936], [5.871144, 1.70142, 6.960233], [5.871144, 0.01091, 9.268531], [5.871144, 1.698738, 11.600194], [4.401681, 2.544663, 0.004883], [4.40382, 4.240217, 2.320273], [4.407305, 2.54791, 4.638633], [4.406142, 4.238877, 6.960233], [4.407305, 2.54791, 9.281833], [4.40382, 4.240217, 11.600194], [2.923642, 5.094799, 0.004883], [2.940823, 6.771371, 2.337515], [2.942118, 5.084132, 4.651936], [2.925105, 6.791576, 6.960233], [2.942118, 5.084132, 9.268531], [2.940823, 6.771371, 11.582951], [1.487304, 7.64037, 0.004883], [1.461489, 9.333653, 2.337515], [1.460426, 7.624852, 4.633385], [1.471127, 9.309939, 6.960233], [1.460426, 7.624852, 9.287081], [1.461489, 9.333653, 11.582951], [8.748921, 0.035885, 0.004883], [8.816646, 1.692471, 2.351784], [8.807468, -0.000364, 4.662229], [8.78606, 1.71013, 6.960233], [8.807468, -0.000364, 9.258237], [8.816646, 1.692471, 11.568682], [7.340607, 2.544663, 0.004883], [7.338468, 4.240217, 2.320273], [7.334983, 2.54791, 4.638633], [7.336146, 4.238877, 6.960233], [7.334983, 2.54791, 9.281833], [7.338468, 4.240217, 11.600194], [5.871144, 5.089848, 0.004883], [5.871144, 6.79423, 2.351784], [5.871144, 5.083353, 4.638633], [5.871144, 6.758913, 6.960233], [5.871144, 5.083353, 9.281833], [5.871144, 6.79423, 11.568682], [4.402636, 7.563873, 0.004883], [4.345831, 9.290741, 2.359612], [4.400516, 7.6327, 4.662229], [4.434014, 9.341653, 6.960233], [4.400516, 7.6327, 9.258237], [4.345831, 9.290741, 11.560854]]}}, {"cell": "clean Σ13(31-40) tilt boundary", "k_mesh": [4, 3, 2], "energy_eV": -280478.9120762817, "stress_GPa": [[-3.136, -0.0759, -0.1435], [-0.0759, -0.3206, -0.0244], [-0.1435, -0.0244, -0.8672]], "total_site_moment_bohr_magnetons": 0.0, "start_made_by": "relaxation in the learned potential PET-MAD", "start_angstrom": {"symbols": ["Ti", "Ti", "Ti", "Ti", "Ti", "Ti", "Ti", "Ti", "Ti", "Ti", "Ti", "Ti", "Ti", "Ti", "Ti", "Ti", "Ti", "Ti", "Ti", "Ti", "Ti", "Ti", "Ti", "Ti", "Ti", "Ti", "Ti", "Ti", "Ti", "Ti", "Ti", "Ti", "Ti", "Ti", "Ti", "Ti", "Ti", "Ti", "Ti", "Ti", "Ti", "Ti", "Ti", "Ti", "Ti", "Ti", "Ti", "Ti", "Ti", "Ti", "Ti", "Ti", "Ti", "Ti", "Ti", "Ti", "Ti", "Ti", "Ti", "Ti", "Ti", "Ti", "Ti", "Ti", "Ti", "Ti", "Ti", "Ti", "Ti", "Ti", "Ti", "Ti", "Ti", "Ti", "Ti", "Ti", "Ti", "Ti", "Ti", "Ti", "Ti", "Ti", "Ti", "Ti", "Ti", "Ti", "Ti", "Ti", "Ti", "Ti", "Ti", "Ti", "Ti", "Ti", "Ti", "Ti", "Ti", "Ti", "Ti", "Ti", "Ti", "Ti", "Ti", "Ti", "Ti", "Ti", "Ti", "Ti", "Ti", "Ti", "Ti", "Ti"], "cell": [[9.2738, 0.0, 0.0], [0.0, 10.582654, 0.0], [2.086605, -4.938572, 19.524311]], "positions": [[8.28454, 0.054344, 15.128377], [10.50137, 6.194177, 14.885966], [7.538523, 2.852863, 15.818952], [10.363365, -1.494287, 15.483573], [8.005874, 5.680644, 16.382661], [10.213457, 1.228113, 16.4364], [7.984972, -2.030272, 17.153544], [10.044853, 4.093215, 16.814181], [7.900077, 0.761094, 18.014877], [10.309619, -3.689929, 17.655989], [7.80404, 3.67524, 18.53224], [10.24223, -0.876169, 18.376243], [7.956606, -4.107916, 19.294708], [10.191912, 2.090138, 19.084585], [1.199149, 3.616692, 0.462917], [3.434455, 9.814746, 0.252795], [1.148831, 6.582999, 1.17126], [3.587021, 2.03159, 1.015263], [1.081442, 9.396759, 1.891513], [3.490984, 4.945736, 1.532626], [1.346208, 1.613615, 2.733321], [3.40609, 7.737102, 2.393959], [1.177604, 4.478717, 3.111103], [3.385187, 0.026186, 3.164842], [1.027696, 7.201117, 4.06393], [3.852539, 2.853967, 3.72855], [0.889691, -0.487348, 4.661536], [3.106521, 5.652486, 4.419126], [9.22433, 2.667513, 14.161333], [3.19349, -2.632634, 14.402546], [8.777668, 5.357126, 13.477312], [1.925109, 0.89383, 13.749151], [9.54044, -2.452385, 12.815077], [2.073404, 3.833525, 13.125368], [9.078475, 0.382243, 12.218897], [2.203842, 6.518549, 12.106542], [9.113709, 3.333952, 11.418415], [2.378839, -1.214925, 11.834881], [9.151986, 6.068601, 10.530876], [2.144233, 1.670867, 11.042547], [9.231581, -1.655996, 10.125378], [2.240914, 4.457767, 10.149531], [9.150147, 1.249063, 9.397972], [2.15948, 7.362826, 9.422124], [9.246828, 4.035963, 8.504955], [2.239075, -0.361771, 9.016626], [9.012222, 6.921755, 7.712621], [2.277352, 2.372878, 8.129088], [9.187219, -0.811719, 7.44096], [2.312587, 5.324586, 7.328606], [9.317657, 1.873305, 6.422135], [1.850622, 8.159215, 6.732426], [9.465952, 4.813, 5.798351], [2.613393, 0.349703, 6.07019], [8.197571, 8.339464, 5.144956], [2.166732, 3.039317, 5.38617], [3.64764, 0.054344, 15.128377], [5.86447, 6.194177, 14.885966], [2.901623, 2.852863, 15.818952], [5.726465, -1.494287, 15.483573], [3.368974, 5.680644, 16.382661], [5.576557, 1.228113, 16.4364], [3.348072, -2.030272, 17.153544], [5.407953, 4.093215, 16.814181], [3.263177, 0.761094, 18.014877], [5.672719, -3.689929, 17.655989], [3.16714, 3.67524, 18.53224], [5.60533, -0.876169, 18.376243], [3.319706, -4.107916, 19.294708], [5.555012, 2.090138, 19.084585], [5.836049, 3.616692, 0.462917], [8.071355, 9.814746, 0.252795], [5.785731, 6.582999, 1.17126], [8.223921, 2.03159, 1.015263], [5.718342, 9.396759, 1.891513], [8.127884, 4.945736, 1.532626], [5.983108, 1.613615, 2.733321], [8.04299, 7.737102, 2.393959], [5.814504, 4.478717, 3.111103], [8.022087, 0.026186, 3.164842], [5.664596, 7.201117, 4.06393], [8.489439, 2.853967, 3.72855], [5.526591, -0.487348, 4.661536], [7.743421, 5.652486, 4.419126], [4.58743, 2.667513, 14.161333], [7.83039, -2.632634, 14.402546], [4.140768, 5.357126, 13.477312], [6.562009, 0.89383, 13.749151], [4.90354, -2.452385, 12.815077], [6.710304, 3.833525, 13.125368], [4.441575, 0.382243, 12.218897], [6.840742, 6.518549, 12.106542], [4.476809, 3.333952, 11.418415], [7.015739, -1.214925, 11.834881], [4.515086, 6.068601, 10.530876], [6.781133, 1.670867, 11.042547], [4.594681, -1.655996, 10.125378], [6.877814, 4.457767, 10.149531], [4.513247, 1.249063, 9.397972], [6.79638, 7.362826, 9.422124], [4.609928, 4.035963, 8.504955], [6.875975, -0.361771, 9.016626], [4.375322, 6.921755, 7.712621], [6.914252, 2.372878, 8.129088], [4.550319, -0.811719, 7.44096], [6.949487, 5.324586, 7.328606], [4.680757, 1.873305, 6.422135], [6.487522, 8.159215, 6.732426], [4.829052, 4.813, 5.798351], [7.250293, 0.349703, 6.07019], [3.560671, 8.339464, 5.144956], [6.803632, 3.039317, 5.38617]]}, "relaxed_by_dft_angstrom": {"symbols": ["Ti", "Ti", "Ti", "Ti", "Ti", "Ti", "Ti", "Ti", "Ti", "Ti", "Ti", "Ti", "Ti", "Ti", "Ti", "Ti", "Ti", "Ti", "Ti", "Ti", "Ti", "Ti", "Ti", "Ti", "Ti", "Ti", "Ti", "Ti", "Ti", "Ti", "Ti", "Ti", "Ti", "Ti", "Ti", "Ti", "Ti", "Ti", "Ti", "Ti", "Ti", "Ti", "Ti", "Ti", "Ti", "Ti", "Ti", "Ti", "Ti", "Ti", "Ti", "Ti", "Ti", "Ti", "Ti", "Ti", "Ti", "Ti", "Ti", "Ti", "Ti", "Ti", "Ti", "Ti", "Ti", "Ti", "Ti", "Ti", "Ti", "Ti", "Ti", "Ti", "Ti", "Ti", "Ti", "Ti", "Ti", "Ti", "Ti", "Ti", "Ti", "Ti", "Ti", "Ti", "Ti", "Ti", "Ti", "Ti", "Ti", "Ti", "Ti", "Ti", "Ti", "Ti", "Ti", "Ti", "Ti", "Ti", "Ti", "Ti", "Ti", "Ti", "Ti", "Ti", "Ti", "Ti", "Ti", "Ti", "Ti", "Ti", "Ti", "Ti"], "cell": [[9.2738, 0.0, 0.0], [0.0, 10.582654, 0.0], [2.086605, -4.938572, 19.524311]], "positions": [[8.266245, -0.003844, 15.125327], [10.488684, 6.119645, 14.911225], [7.601742, 2.863128, 15.837667], [10.343627, -1.551484, 15.533203], [7.991599, 5.681297, 16.443662], [10.244124, 1.194685, 16.413109], [7.950306, -2.040427, 17.19225], [10.093816, 4.073308, 16.882448], [7.910004, 0.767075, 17.980974], [10.285554, -3.683872, 17.661337], [7.833141, 3.657098, 18.557568], [10.222191, -0.878294, 18.394464], [7.947344, -4.088056, 19.29952], [10.214422, 2.043683, 19.083473], [1.176639, 3.663147, 0.464029], [3.443718, 9.794886, 0.247982], [1.16887, 6.585124, 1.153038], [3.55792, 2.049732, 0.989935], [1.105507, 9.390702, 1.886165], [3.481057, 4.939755, 1.566528], [1.297245, 1.633522, 2.665054], [3.440755, 7.747257, 2.355253], [1.146937, 4.512145, 3.134393], [3.399462, 0.025533, 3.103841], [1.047434, 7.258314, 4.0143], [3.789319, 2.843702, 3.709835], [0.902377, -0.412815, 4.636277], [3.124816, 5.710673, 4.422176], [9.23041, 2.62554, 14.116963], [3.206888, -2.692462, 14.452464], [8.82481, 5.311663, 13.444288], [1.936064, 0.812288, 13.72427], [9.512648, -2.419723, 12.813399], [2.11737, 3.764682, 13.100728], [9.10428, 0.410212, 12.159538], [2.169004, 6.491472, 12.125931], [9.143169, 3.333716, 11.389454], [2.366476, -1.235673, 11.780823], [9.128286, 6.096689, 10.534258], [2.159727, 1.670412, 11.020416], [9.245279, -1.649528, 10.119512], [2.241889, 4.450624, 10.15898], [9.149172, 1.256206, 9.388523], [2.145783, 7.356358, 9.427991], [9.231334, 4.036418, 8.527087], [2.262776, -0.389859, 9.013244], [9.024585, 6.942502, 7.76668], [2.247892, 2.373114, 8.158049], [9.222057, -0.784643, 7.421572], [2.286781, 5.296618, 7.387965], [9.273691, 1.942148, 6.446775], [1.878413, 8.126553, 6.734103], [9.454997, 4.894541, 5.823233], [2.566251, 0.395167, 6.103214], [8.184173, 8.399292, 5.095038], [2.160651, 3.08129, 5.43054], [3.629345, -0.003844, 15.125327], [5.851784, 6.119645, 14.911225], [2.964842, 2.863128, 15.837667], [5.706727, -1.551484, 15.533203], [3.354699, 5.681297, 16.443662], [5.607224, 1.194685, 16.413109], [3.313406, -2.040427, 17.19225], [5.456916, 4.073308, 16.882448], [3.273104, 0.767075, 17.980974], [5.648654, -3.683872, 17.661337], [3.196241, 3.657098, 18.557568], [5.585291, -0.878294, 18.394464], [3.310444, -4.088056, 19.29952], [5.577522, 2.043683, 19.083473], [5.813539, 3.663147, 0.464029], [8.080618, 9.794886, 0.247982], [5.80577, 6.585124, 1.153038], [8.19482, 2.049732, 0.989935], [5.742407, 9.390702, 1.886165], [8.117957, 4.939755, 1.566528], [5.934145, 1.633522, 2.665054], [8.077655, 7.747257, 2.355253], [5.783837, 4.512145, 3.134393], [8.036362, 0.025533, 3.103841], [5.684334, 7.258314, 4.0143], [8.426219, 2.843702, 3.709835], [5.539277, -0.412815, 4.636277], [7.761716, 5.710673, 4.422176], [4.59351, 2.62554, 14.116963], [7.843788, -2.692462, 14.452464], [4.18791, 5.311663, 13.444288], [6.572964, 0.812288, 13.72427], [4.875748, -2.419723, 12.813399], [6.75427, 3.764682, 13.100728], [4.46738, 0.410212, 12.159538], [6.805904, 6.491472, 12.125931], [4.506269, 3.333716, 11.389454], [7.003376, -1.235673, 11.780823], [4.491386, 6.096689, 10.534258], [6.796627, 1.670412, 11.020416], [4.608379, -1.649528, 10.119512], [6.878789, 4.450624, 10.15898], [4.512272, 1.256206, 9.388523], [6.782683, 7.356358, 9.427991], [4.594434, 4.036418, 8.527087], [6.899676, -0.389859, 9.013244], [4.387685, 6.942502, 7.76668], [6.884792, 2.373114, 8.158049], [4.585157, -0.784643, 7.421572], [6.923681, 5.296618, 7.387965], [4.636791, 1.942148, 6.446775], [6.515313, 8.126553, 6.734103], [4.818097, 4.894541, 5.823233], [7.203151, 0.395167, 6.103214], [3.547273, 8.399292, 5.095038], [6.797551, 3.08129, 5.43054]]}}, {"cell": "Σ13(31-40) tilt boundary with one Na", "site": "in place of one Ti, 0.2 Å from site 14, 12 neighbours at 2.71–3.28 Å and the next at 3.81", "energy_from_the_grain_eV": -0.22, "k_mesh": [4, 3, 2], "energy_eV": -279460.91853758163, "stress_GPa": [[-3.5057, -0.0575, -0.2186], [-0.0575, -0.7819, 0.0273], [-0.2186, 0.0273, -1.1757]], "total_site_moment_bohr_magnetons": 0.0, "start_made_by": "relaxation in the learned potential PET-MAD", "start_angstrom": {"symbols": ["Ti", "Ti", "Ti", "Ti", "Ti", "Ti", "Ti", "Ti", "Ti", "Ti", "Ti", "Ti", "Ti", "Ti", "Ti", "Ti", "Ti", "Ti", "Ti", "Ti", "Ti", "Ti", "Ti", "Ti", "Ti", "Ti", "Ti", "Ti", "Ti", "Ti", "Ti", "Ti", "Ti", "Na", "Ti", "Ti", "Ti", "Ti", "Ti", "Ti", "Ti", "Ti", "Ti", "Ti", "Ti", "Ti", "Ti", "Ti", "Ti", "Ti", "Ti", "Ti", "Ti", "Ti", "Ti", "Ti", "Ti", "Ti", "Ti", "Ti", "Ti", "Ti", "Ti", "Ti", "Ti", "Ti", "Ti", "Ti", "Ti", "Ti", "Ti", "Ti", "Ti", "Ti", "Ti", "Ti", "Ti", "Ti", "Ti", "Ti", "Ti", "Ti", "Ti", "Ti", "Ti", "Ti", "Ti", "Ti", "Ti", "Ti", "Ti", "Ti", "Ti", "Ti", "Ti", "Ti", "Ti", "Ti", "Ti", "Ti", "Ti", "Ti", "Ti", "Ti", "Ti", "Ti", "Ti", "Ti", "Ti", "Ti", "Ti", "Ti"], "cell": [[9.2738, 0.0, 0.0], [0.0, 10.582654, 0.0], [2.086605, -4.938572, 19.524311]], "positions": [[8.270007, 0.001645, 15.141733], [10.403762, 6.272355, 14.991504], [7.628098, 2.867082, 15.824738], [10.364652, -1.495092, 15.545455], [7.988029, 5.69108, 16.47455], [10.246442, 1.233153, 16.401476], [7.969771, -2.056592, 17.200185], [10.125865, 4.090437, 16.857084], [7.920374, 0.75945, 17.998168], [10.30145, -3.700529, 17.703372], [7.856581, 3.641373, 18.55247], [10.226972, -0.875136, 18.407608], [7.947378, -4.087983, 19.309982], [10.22949, 2.049863, 19.078594], [1.177224, 3.64641, 0.472494], [3.462466, 9.789093, 0.259346], [1.16902, 6.583726, 1.168701], [3.558557, 2.048904, 1.005918], [1.111647, 9.392205, 1.894093], [3.481583, 4.943443, 1.559097], [1.297391, 1.633106, 2.681269], [3.441638, 7.744231, 2.358689], [1.147586, 4.509867, 3.138372], [3.401599, 0.026533, 3.111631], [1.045431, 7.258355, 4.020795], [3.79, 2.84629, 3.715135], [0.900607, -0.414247, 4.641917], [3.127511, 5.712999, 4.417546], [9.130936, 2.52107, 14.050725], [3.202698, -2.686648, 14.439052], [8.805236, 5.363653, 13.473675], [1.949049, 0.781806, 13.71953], [9.529316, -2.410208, 12.822877], [2.115245, 3.779886, 13.261632], [9.10984, 0.416028, 12.172512], [2.162973, 6.517898, 12.11264], [9.105166, 3.343833, 11.347011], [2.372761, -1.226015, 11.769789], [9.108686, 6.108812, 10.541308], [2.14973, 1.626687, 11.001964], [9.248929, -1.635957, 10.114855], [2.233594, 4.49562, 10.146012], [9.145102, 1.253412, 9.379586], [2.129161, 7.357082, 9.424815], [9.22627, 4.050078, 8.529711], [2.25971, -0.385392, 8.994158], [9.016418, 6.943931, 7.765339], [2.236357, 2.383743, 8.172188], [9.217668, -0.791658, 7.418436], [2.280213, 5.300284, 7.376803], [9.269923, 1.941054, 6.450864], [1.872212, 8.127458, 6.728911], [9.445785, 4.891889, 5.825045], [2.56127, 0.398749, 6.108551], [8.178558, 8.399897, 5.094193], [2.159029, 3.084281, 5.436838], [3.655499, 0.007401, 15.133269], [5.864332, 6.128326, 14.904964], [3.086263, 2.792057, 15.975612], [5.715523, -1.555745, 15.562291], [3.36059, 5.678679, 16.40222], [5.623935, 1.191076, 16.434503], [3.313546, -2.058079, 17.196569], [5.490859, 4.090207, 16.898306], [3.272939, 0.728844, 18.001758], [5.645845, -3.682639, 17.667264], [3.19811, 3.692009, 18.577515], [5.593665, -0.897072, 18.406988], [3.321892, -4.095592, 19.314349], [5.570696, 2.050316, 19.08266], [5.81863, 3.656527, 0.473264], [8.082815, 9.796034, 0.262942], [5.808534, 6.588792, 1.149968], [8.194843, 2.043959, 1.005049], [5.74852, 9.38759, 1.898201], [8.120537, 4.945261, 1.565614], [5.933247, 1.632548, 2.677751], [8.079097, 7.746445, 2.358505], [5.781837, 4.515599, 3.134578], [8.036952, 0.027809, 3.116832], [5.684027, 7.259752, 4.01565], [8.425096, 2.847023, 3.713072], [5.535536, -0.412009, 4.643107], [7.762876, 5.712781, 4.421211], [4.664064, 2.620963, 14.183813], [7.840506, -2.671891, 14.452703], [4.288025, 5.367217, 13.363228], [6.57873, 0.820159, 13.741152], [4.894436, -2.396784, 12.818368], [6.76112, 3.774935, 13.07452], [4.470008, 0.433353, 12.160427], [6.794909, 6.506538, 12.144034], [4.524005, 3.312812, 11.367417], [7.006806, -1.22492, 11.766726], [4.473057, 6.103174, 10.547588], [6.804475, 1.67681, 11.023899], [4.601392, -1.639777, 10.117828], [6.858881, 4.462072, 10.149303], [4.510686, 1.253582, 9.389051], [6.771564, 7.372026, 9.426009], [4.581222, 4.038186, 8.520624], [6.897286, -0.386191, 9.007506], [4.37894, 6.938871, 7.767754], [6.878064, 2.387055, 8.160069], [4.588423, -0.791156, 7.419498], [6.916036, 5.301033, 7.386577], [4.630734, 1.940341, 6.455617], [6.508059, 8.127231, 6.7308], [4.815558, 4.895831, 5.820679], [7.196039, 0.399508, 6.110682], [3.54379, 8.398736, 5.094853], [6.79249, 3.083592, 5.431557]]}, "relaxed_by_dft_angstrom": {"symbols": ["Ti", "Ti", "Ti", "Ti", "Ti", "Ti", "Ti", "Ti", "Ti", "Ti", "Ti", "Ti", "Ti", "Ti", "Ti", "Ti", "Ti", "Ti", "Ti", "Ti", "Ti", "Ti", "Ti", "Ti", "Ti", "Ti", "Ti", "Ti", "Ti", "Ti", "Ti", "Ti", "Ti", "Na", "Ti", "Ti", "Ti", "Ti", "Ti", "Ti", "Ti", "Ti", "Ti", "Ti", "Ti", "Ti", "Ti", "Ti", "Ti", "Ti", "Ti", "Ti", "Ti", "Ti", "Ti", "Ti", "Ti", "Ti", "Ti", "Ti", "Ti", "Ti", "Ti", "Ti", "Ti", "Ti", "Ti", "Ti", "Ti", "Ti", "Ti", "Ti", "Ti", "Ti", "Ti", "Ti", "Ti", "Ti", "Ti", "Ti", "Ti", "Ti", "Ti", "Ti", "Ti", "Ti", "Ti", "Ti", "Ti", "Ti", "Ti", "Ti", "Ti", "Ti", "Ti", "Ti", "Ti", "Ti", "Ti", "Ti", "Ti", "Ti", "Ti", "Ti", "Ti", "Ti", "Ti", "Ti", "Ti", "Ti", "Ti", "Ti"], "cell": [[9.2738, 0.0, 0.0], [0.0, 10.582654, 0.0], [2.086605, -4.938572, 19.524311]], "positions": [[8.251476, -0.010482, 15.138338], [10.390566, 6.281432, 14.998462], [7.625956, 2.873803, 15.824664], [10.361745, -1.495151, 15.539937], [7.99071, 5.692258, 16.483897], [10.274263, 1.197107, 16.397882], [7.97101, -2.057038, 17.197228], [10.117746, 4.081071, 16.893218], [7.914696, 0.762455, 17.999859], [10.298903, -3.69036, 17.700546], [7.844283, 3.639214, 18.554878], [10.227351, -0.870254, 18.409923], [7.946991, -4.084853, 19.314622], [10.234737, 2.047895, 19.078682], [1.182643, 3.644772, 0.470249], [3.46053, 9.786221, 0.267355], [1.173049, 6.577584, 1.175288], [3.560862, 2.047426, 1.008099], [1.112042, 9.387811, 1.903211], [3.487349, 4.933731, 1.564961], [1.298752, 1.632881, 2.678978], [3.442928, 7.737815, 2.365614], [1.151063, 4.508596, 3.138769], [3.402567, 0.028218, 3.116773], [1.044099, 7.257471, 4.035903], [3.788011, 2.844857, 3.714697], [0.898732, -0.408684, 4.646575], [3.128351, 5.71419, 4.419098], [9.129487, 2.491406, 14.061024], [3.164236, -2.677233, 14.410291], [8.778971, 5.371311, 13.49647], [1.959857, 0.787032, 13.707634], [9.535946, -2.414918, 12.830107], [2.104927, 3.80429, 13.311655], [9.091408, 0.406135, 12.155031], [2.150309, 6.509548, 12.084328], [9.119705, 3.355259, 11.35963], [2.375681, -1.238573, 11.778856], [9.097515, 6.095012, 10.521342], [2.140277, 1.611998, 10.99572], [9.243096, -1.653771, 10.112589], [2.241041, 4.505861, 10.114938], [9.140333, 1.262144, 9.366643], [2.129845, 7.359032, 9.421451], [9.221707, 4.04868, 8.52236], [2.256537, -0.381304, 9.004794], [9.017072, 6.954385, 7.74784], [2.246546, 2.384343, 8.167386], [9.213853, -0.780576, 7.421418], [2.28188, 5.30432, 7.3698], [9.275305, 1.951522, 6.446289], [1.882827, 8.135965, 6.741546], [9.443747, 4.894227, 5.82331], [2.561085, 0.402427, 6.109649], [8.177043, 8.405329, 5.091998], [2.161905, 3.086094, 5.435592], [3.648317, 0.002205, 15.128416], [5.85287, 6.123762, 14.918292], [3.057365, 2.787015, 15.968821], [5.709253, -1.568181, 15.56653], [3.360946, 5.678057, 16.412604], [5.633151, 1.192014, 16.440843], [3.31063, -2.059111, 17.18875], [5.476091, 4.069775, 16.910831], [3.276268, 0.730192, 18.004822], [5.650655, -3.689602, 17.668909], [3.206764, 3.675512, 18.588402], [5.59875, -0.899408, 18.402282], [3.319767, -4.102097, 19.313987], [5.573187, 2.041162, 19.096344], [5.821385, 3.654782, 0.475361], [8.075996, 9.792337, 0.265272], [5.814433, 6.585087, 1.155633], [8.19945, 2.048744, 1.00593], [5.744798, 9.38203, 1.909609], [8.126112, 4.940321, 1.566417], [5.933162, 1.630171, 2.674164], [8.082469, 7.745682, 2.360357], [5.787615, 4.512955, 3.136447], [8.039085, 0.027461, 3.111812], [5.683713, 7.254836, 4.024469], [8.421874, 2.845341, 3.712512], [5.53826, -0.40826, 4.645884], [7.76552, 5.713376, 4.418927], [4.70673, 2.637738, 14.22295], [7.819038, -2.680838, 14.445186], [4.308368, 5.388829, 13.344822], [6.583641, 0.817136, 13.723812], [4.905262, -2.390933, 12.823383], [6.763785, 3.790188, 13.051996], [4.478304, 0.433622, 12.149245], [6.810027, 6.522066, 12.119904], [4.501236, 3.312474, 11.385041], [6.999581, -1.224656, 11.758373], [4.490607, 6.109274, 10.542695], [6.805356, 1.698037, 11.018932], [4.606887, -1.644127, 10.106273], [6.852877, 4.445736, 10.152128], [4.51506, 1.266044, 9.393684], [6.774428, 7.367594, 9.409722], [4.589077, 4.042546, 8.513224], [6.897482, -0.377682, 9.01204], [4.383036, 6.945422, 7.761266], [6.882191, 2.386543, 8.147609], [4.581723, -0.776731, 7.424191], [6.919068, 5.306087, 7.383299], [4.635393, 1.942982, 6.445257], [6.511006, 8.135153, 6.732599], [4.812852, 4.895746, 5.822432], [7.20445, 0.403175, 6.105377], [3.546331, 8.405236, 5.094665], [6.793281, 3.08175, 5.427102]]}}, {"cell": "Σ13(31-40) tilt boundary with one Na", "site": "in place of one Ti, 0.2 Å from site 16, 12 neighbours at 2.74–3.14 Å and the next at 3.95", "energy_from_the_grain_eV": -0.027, "k_mesh": [4, 3, 2], "energy_eV": -279460.72454457916, "stress_GPa": [[-3.5086, -0.069, -0.1859], [-0.069, -0.7238, -0.0131], [-0.1859, -0.0131, -1.2142]], "total_site_moment_bohr_magnetons": 0.0, "start_made_by": "relaxation in the learned potential PET-MAD", "start_angstrom": {"symbols": ["Ti", "Ti", "Ti", "Ti", "Ti", "Ti", "Ti", "Ti", "Ti", "Ti", "Ti", "Ti", "Ti", "Ti", "Ti", "Ti", "Ti", "Ti", "Ti", "Ti", "Ti", "Ti", "Ti", "Ti", "Ti", "Ti", "Ti", "Ti", "Ti", "Ti", "Ti", "Ti", "Ti", "Ti", "Na", "Ti", "Ti", "Ti", "Ti", "Ti", "Ti", "Ti", "Ti", "Ti", "Ti", "Ti", "Ti", "Ti", "Ti", "Ti", "Ti", "Ti", "Ti", "Ti", "Ti", "Ti", "Ti", "Ti", "Ti", "Ti", "Ti", "Ti", "Ti", "Ti", "Ti", "Ti", "Ti", "Ti", "Ti", "Ti", "Ti", "Ti", "Ti", "Ti", "Ti", "Ti", "Ti", "Ti", "Ti", "Ti", "Ti", "Ti", "Ti", "Ti", "Ti", "Ti", "Ti", "Ti", "Ti", "Ti", "Ti", "Ti", "Ti", "Ti", "Ti", "Ti", "Ti", "Ti", "Ti", "Ti", "Ti", "Ti", "Ti", "Ti", "Ti", "Ti", "Ti", "Ti", "Ti", "Ti", "Ti", "Ti"], "cell": [[9.2738, 0.0, 0.0], [0.0, 10.582654, 0.0], [2.086605, -4.938572, 19.524311]], "positions": [[8.170018, -0.011388, 15.280595], [10.475039, 6.13512, 14.931872], [7.598247, 2.858853, 15.849352], [10.327414, -1.513331, 15.535921], [7.990537, 5.675668, 16.468446], [10.23924, 1.2197, 16.411348], [7.952751, -2.076653, 17.213346], [10.099919, 4.087596, 16.912397], [7.922455, 0.778405, 18.033012], [10.293399, -3.679438, 17.673555], [7.834641, 3.651046, 18.581427], [10.219464, -0.871198, 18.392551], [7.95296, -4.096753, 19.314737], [10.223555, 2.053721, 19.097168], [1.180291, 3.666382, 0.459151], [3.449004, 9.79621, 0.264447], [1.172156, 6.586979, 1.16731], [3.560095, 2.052759, 0.995687], [1.111661, 9.392886, 1.893683], [3.485956, 4.941956, 1.562757], [1.301968, 1.63625, 2.669913], [3.443443, 7.749243, 2.366838], [1.150883, 4.512756, 3.133604], [3.407255, 0.033626, 3.108423], [1.051145, 7.251876, 4.03078], [3.798458, 2.848723, 3.707048], [0.910404, -0.417151, 4.631766], [3.137639, 5.713134, 4.418534], [9.246229, 2.682209, 14.161228], [3.158399, -2.667334, 14.423464], [8.810017, 5.314836, 13.45721], [2.044713, 0.915146, 13.726594], [9.494974, -2.486537, 12.828989], [2.119292, 3.760241, 13.121976], [9.105448, 0.437014, 12.255909], [2.148683, 6.472294, 12.13145], [9.162831, 3.417051, 11.393315], [2.377834, -1.265113, 11.728243], [9.127202, 6.123145, 10.522407], [2.218541, 1.698913, 10.97394], [9.248867, -1.628516, 10.062646], [2.247004, 4.475631, 10.145799], [9.168471, 1.24211, 9.360719], [2.139894, 7.373647, 9.420667], [9.231672, 4.033128, 8.542696], [2.281057, -0.376903, 8.990242], [9.024759, 6.938896, 7.750824], [2.249773, 2.387593, 8.139492], [9.225856, -0.783708, 7.422657], [2.286568, 5.300473, 7.382976], [9.283835, 1.933531, 6.434242], [1.882546, 8.128524, 6.731842], [9.453456, 4.878537, 5.83169], [2.572409, 0.398257, 6.094184], [8.184807, 8.405166, 5.090265], [2.16817, 3.081884, 5.418857], [3.641551, 0.007097, 15.127375], [5.86414, 6.106906, 14.921059], [2.971401, 2.873713, 15.85001], [5.681188, -1.588678, 15.55122], [3.366538, 5.702937, 16.440331], [5.610445, 1.193478, 16.438782], [3.302684, -2.037844, 17.190696], [5.457842, 4.078268, 16.902235], [3.273017, 0.768094, 17.992982], [5.647678, -3.692014, 17.681757], [3.202058, 3.665734, 18.57144], [5.595178, -0.883877, 18.393689], [3.314201, -4.087538, 19.304773], [5.575281, 2.047855, 19.10273], [5.819727, 3.65481, 0.480997], [8.086764, 9.797182, 0.262411], [5.810419, 6.591906, 1.178154], [8.20005, 2.054438, 0.993326], [5.749793, 9.389223, 1.90281], [8.121108, 4.945621, 1.563997], [5.941027, 1.63481, 2.673896], [8.085126, 7.7483, 2.368295], [5.788864, 4.515001, 3.141806], [8.044615, 0.036008, 3.112125], [5.689149, 7.257071, 4.029283], [8.431983, 2.850932, 3.706141], [5.544913, -0.41291, 4.638786], [7.771771, 5.714999, 4.426383], [4.591232, 2.607869, 14.125395], [7.844059, -2.683113, 14.446985], [4.193259, 5.315711, 13.451799], [6.505711, 0.77388, 13.800976], [4.866024, -2.422162, 12.814848], [6.76165, 3.72801, 13.105568], [4.487382, 0.40359, 12.135353], [6.808656, 6.477393, 12.139806], [4.500838, 3.348288, 11.399293], [6.931669, -1.269082, 11.712985], [4.490368, 6.112471, 10.540213], [6.768739, 1.705145, 11.001622], [4.600158, -1.647481, 10.100226], [6.878448, 4.458093, 10.166293], [4.530636, 1.271164, 9.370817], [6.786221, 7.375366, 9.426546], [4.596287, 4.03799, 8.536079], [6.901104, -0.382304, 9.019248], [4.3882, 6.939086, 7.768201], [6.901539, 2.38052, 8.147531], [4.59813, -0.7856, 7.403788], [6.923988, 5.297271, 7.394721], [4.6436, 1.943675, 6.443283], [6.520364, 8.12525, 6.733733], [4.819051, 4.888494, 5.831265], [7.204542, 0.401424, 6.103127], [3.549177, 8.400323, 5.09359], [6.805638, 3.084595, 5.426266]]}, "relaxed_by_dft_angstrom": {"symbols": ["Ti", "Ti", "Ti", "Ti", "Ti", "Ti", "Ti", "Ti", "Ti", "Ti", "Ti", "Ti", "Ti", "Ti", "Ti", "Ti", "Ti", "Ti", "Ti", "Ti", "Ti", "Ti", "Ti", "Ti", "Ti", "Ti", "Ti", "Ti", "Ti", "Ti", "Ti", "Ti", "Ti", "Ti", "Na", "Ti", "Ti", "Ti", "Ti", "Ti", "Ti", "Ti", "Ti", "Ti", "Ti", "Ti", "Ti", "Ti", "Ti", "Ti", "Ti", "Ti", "Ti", "Ti", "Ti", "Ti", "Ti", "Ti", "Ti", "Ti", "Ti", "Ti", "Ti", "Ti", "Ti", "Ti", "Ti", "Ti", "Ti", "Ti", "Ti", "Ti", "Ti", "Ti", "Ti", "Ti", "Ti", "Ti", "Ti", "Ti", "Ti", "Ti", "Ti", "Ti", "Ti", "Ti", "Ti", "Ti", "Ti", "Ti", "Ti", "Ti", "Ti", "Ti", "Ti", "Ti", "Ti", "Ti", "Ti", "Ti", "Ti", "Ti", "Ti", "Ti", "Ti", "Ti", "Ti", "Ti", "Ti", "Ti", "Ti", "Ti"], "cell": [[9.2738, 0.0, 0.0], [0.0, 10.582654, 0.0], [2.086605, -4.938572, 19.524311]], "positions": [[8.179864, -0.020419, 15.257889], [10.489408, 6.123676, 14.931352], [7.592185, 2.856514, 15.847315], [10.334423, -1.52551, 15.529273], [8.000378, 5.672504, 16.452642], [10.215653, 1.228571, 16.408393], [7.962092, -2.067976, 17.216043], [10.102602, 4.079259, 16.900182], [7.926596, 0.769008, 18.022934], [10.301099, -3.684679, 17.668823], [7.845948, 3.651065, 18.574323], [10.231406, -0.874656, 18.382185], [7.955998, -4.09846, 19.310823], [10.232804, 2.047474, 19.09608], [1.180352, 3.661307, 0.461381], [3.450461, 9.792865, 0.273933], [1.175135, 6.585543, 1.170636], [3.56185, 2.051907, 0.999133], [1.109536, 9.389795, 1.90028], [3.487726, 4.937748, 1.565819], [1.299175, 1.637227, 2.669506], [3.443111, 7.746886, 2.371568], [1.151498, 4.512705, 3.133953], [3.401523, 0.031339, 3.113722], [1.047764, 7.255852, 4.039856], [3.794367, 2.848083, 3.710761], [0.905783, -0.410693, 4.640372], [3.13636, 5.714155, 4.415465], [9.267908, 2.70568, 14.189771], [3.163658, -2.672887, 14.416794], [8.809747, 5.319347, 13.451354], [2.077901, 0.972593, 13.730955], [9.4818, -2.520812, 12.800928], [2.128392, 3.786231, 13.122017], [9.062278, 0.41269, 12.330091], [2.176285, 6.470612, 12.128328], [9.17571, 3.404482, 11.402652], [2.362811, -1.27631, 11.737014], [9.137098, 6.107888, 10.533168], [2.174692, 1.685078, 10.969249], [9.230365, -1.615047, 10.068559], [2.25561, 4.475675, 10.131668], [9.166749, 1.245703, 9.338531], [2.136083, 7.370517, 9.422695], [9.227532, 4.044165, 8.543507], [2.285022, -0.379565, 8.990463], [9.030934, 6.944306, 7.751247], [2.254082, 2.399703, 8.138374], [9.217817, -0.774134, 7.42838], [2.287971, 5.304023, 7.382467], [9.28069, 1.952311, 6.43197], [1.89121, 8.132716, 6.742055], [9.453173, 4.883378, 5.828595], [2.567663, 0.403248, 6.096262], [8.1825, 8.40804, 5.09754], [2.167068, 3.083177, 5.416093], [3.630271, 0.006145, 15.139142], [5.853958, 6.114805, 14.923775], [2.973966, 2.874462, 15.850193], [5.694897, -1.581705, 15.566119], [3.37569, 5.689051, 16.44182], [5.592168, 1.199625, 16.442253], [3.318906, -2.045005, 17.184629], [5.471378, 4.081344, 16.918204], [3.284185, 0.761691, 17.999], [5.65586, -3.688633, 17.68583], [3.213028, 3.66042, 18.571948], [5.596706, -0.889983, 18.401996], [3.316588, -4.08997, 19.308951], [5.584774, 2.04446, 19.107636], [5.822567, 3.656408, 0.47662], [8.089612, 9.792928, 0.263133], [5.815185, 6.590619, 1.176377], [8.200267, 2.05212, 0.990045], [5.748879, 9.386679, 1.904706], [8.124619, 4.942507, 1.562043], [5.937592, 1.632762, 2.667359], [8.085331, 7.747652, 2.369964], [5.790219, 4.51397, 3.140647], [8.042825, 0.034142, 3.111721], [5.688325, 7.257707, 4.036314], [8.423801, 2.851466, 3.703318], [5.539906, -0.406575, 4.63792], [7.770344, 5.714827, 4.423612], [4.59847, 2.634007, 14.129448], [7.838, -2.700733, 14.456424], [4.209823, 5.322116, 13.433049], [6.43922, 0.781459, 13.811634], [4.874948, -2.41595, 12.829209], [6.749023, 3.74706, 13.09762], [4.472789, 0.400624, 12.090008], [6.807511, 6.489748, 12.130279], [4.497169, 3.328777, 11.393654], [6.935891, -1.265029, 11.725421], [4.498514, 6.103797, 10.532341], [6.77919, 1.699224, 10.991314], [4.588121, -1.670015, 10.092947], [6.875553, 4.452243, 10.180255], [4.52477, 1.284718, 9.363629], [6.790574, 7.355871, 9.431886], [4.607685, 4.041917, 8.524911], [6.862802, -0.387251, 8.999768], [4.395017, 6.939865, 7.773246], [6.901334, 2.378321, 8.143581], [4.583417, -0.78435, 7.392044], [6.928515, 5.301668, 7.390061], [4.646066, 1.942976, 6.446017], [6.528957, 8.132328, 6.740633], [4.81396, 4.892447, 5.831466], [7.206678, 0.406065, 6.097477], [3.546581, 8.399673, 5.094323], [6.798214, 3.085091, 5.423952]]}}, {"cell": "Σ13(31-40) tilt boundary with one Na", "site": "in place of one Ti, 0.2 Å from site 12, 12 neighbours at 2.76–3.26 Å and the next at 3.76", "energy_from_the_grain_eV": -0.023, "k_mesh": [4, 3, 2], "energy_eV": -279460.71770780475, "stress_GPa": [[-3.4242, -0.1297, -0.0608], [-0.1297, -0.7943, -0.0441], [-0.0608, -0.0441, -1.2875]], "total_site_moment_bohr_magnetons": 0.0, "start_made_by": "relaxation in the learned potential PET-MAD", "start_angstrom": {"symbols": ["Ti", "Ti", "Ti", "Ti", "Ti", "Ti", "Ti", "Ti", "Ti", "Ti", "Ti", "Ti", "Ti", "Ti", "Ti", "Ti", "Ti", "Ti", "Ti", "Ti", "Na", "Ti", "Ti", "Ti", "Ti", "Ti", "Ti", "Ti", "Ti", "Ti", "Ti", "Ti", "Ti", "Ti", "Ti", "Ti", "Ti", "Ti", "Ti", "Ti", "Ti", "Ti", "Ti", "Ti", "Ti", "Ti", "Ti", "Ti", "Ti", "Ti", "Ti", "Ti", "Ti", "Ti", "Ti", "Ti", "Ti", "Ti", "Ti", "Ti", "Ti", "Ti", "Ti", "Ti", "Ti", "Ti", "Ti", "Ti", "Ti", "Ti", "Ti", "Ti", "Ti", "Ti", "Ti", "Ti", "Ti", "Ti", "Ti", "Ti", "Ti", "Ti", "Ti", "Ti", "Ti", "Ti", "Ti", "Ti", "Ti", "Ti", "Ti", "Ti", "Ti", "Ti", "Ti", "Ti", "Ti", "Ti", "Ti", "Ti", "Ti", "Ti", "Ti", "Ti", "Ti", "Ti", "Ti", "Ti", "Ti", "Ti", "Ti", "Ti"], "cell": [[9.2738, 0.0, 0.0], [0.0, 10.582654, 0.0], [2.086605, -4.938572, 19.524311]], "positions": [[8.271544, -0.008661, 15.129805], [10.48344, 6.116712, 14.910333], [7.603037, 2.862586, 15.827302], [10.346344, -1.553688, 15.543218], [7.98798, 5.679197, 16.443858], [10.240151, 1.202983, 16.411549], [7.950203, -2.051956, 17.204991], [10.092952, 4.067551, 16.874468], [7.912768, 0.76553, 17.97188], [10.285254, -3.699147, 17.655032], [7.835184, 3.636549, 18.547523], [10.223957, -0.867511, 18.387467], [7.932859, -4.100533, 19.291467], [10.228126, 2.030618, 19.082652], [1.17695, 3.704224, 0.459061], [3.448853, 9.787996, 0.268515], [1.189172, 6.567765, 1.147716], [3.582691, 2.062313, 0.961754], [1.10889, 9.338814, 1.837296], [3.49169, 4.918891, 1.585608], [1.253185, 1.661339, 2.758255], [3.448497, 7.747436, 2.354612], [1.15464, 4.556494, 3.161957], [3.461875, -0.028308, 3.070705], [1.051122, 7.277953, 4.004884], [3.822394, 2.882024, 3.779761], [0.90786, -0.4737, 4.699472], [3.133809, 5.729051, 4.435312], [9.22865, 2.622365, 14.108159], [3.209937, -2.695919, 14.464732], [8.822793, 5.31198, 13.444354], [1.935808, 0.803861, 13.735735], [9.510241, -2.419148, 12.815473], [2.116952, 3.761428, 13.107733], [9.106592, 0.409455, 12.164884], [2.171408, 6.488305, 12.137344], [9.144394, 3.343441, 11.383974], [2.367049, -1.237795, 11.794144], [9.128969, 6.10321, 10.533131], [2.159351, 1.673707, 11.043259], [9.239757, -1.639937, 10.121974], [2.244609, 4.455543, 10.174456], [9.150502, 1.270255, 9.395577], [2.150072, 7.383935, 9.452893], [9.239326, 4.04931, 8.522759], [2.271893, -0.383394, 9.050403], [9.019009, 6.968576, 7.788494], [2.239878, 2.353126, 8.192804], [9.246852, -0.728654, 7.423205], [2.284603, 5.349893, 7.42398], [9.288232, 2.00813, 6.402929], [1.861523, 8.141618, 6.740331], [9.466582, 4.930444, 5.821624], [2.551145, 0.41204, 6.107583], [8.199354, 8.405833, 5.113844], [2.279387, 3.205898, 5.585642], [3.635107, -0.009683, 15.132754], [5.851599, 6.11752, 14.908464], [2.969747, 2.863496, 15.830766], [5.709075, -1.553644, 15.549622], [3.353617, 5.675699, 16.434076], [5.611882, 1.199829, 16.412532], [3.312085, -2.054963, 17.213929], [5.459324, 4.073623, 16.87973], [3.277332, 0.767344, 17.959712], [5.635985, -3.692706, 17.662396], [3.198454, 3.658623, 18.54514], [5.586288, -0.873419, 18.402922], [3.29926, -4.12921, 19.296598], [5.581667, 2.029467, 19.083111], [5.823107, 3.667567, 0.46968], [8.080911, 9.782462, 0.24516], [5.816196, 6.574283, 1.152619], [8.132691, 2.044679, 0.935498], [5.750117, 9.367012, 1.880993], [8.149996, 4.925854, 1.583618], [5.892312, 1.614593, 2.658295], [8.085943, 7.733303, 2.349175], [5.797797, 4.52008, 3.153478], [8.006155, -0.040828, 3.071519], [5.691268, 7.293289, 4.015095], [8.288816, 2.935067, 3.654088], [5.540657, -0.400826, 4.649279], [7.7461, 5.723955, 4.438496], [4.594086, 2.62321, 14.112406], [7.842087, -2.693518, 14.456201], [4.189113, 5.309367, 13.443261], [6.573512, 0.802959, 13.731358], [4.877564, -2.419358, 12.821326], [6.754755, 3.759629, 13.098022], [4.467419, 0.409702, 12.171304], [6.805364, 6.486897, 12.127965], [4.509173, 3.339813, 11.389152], [7.002317, -1.233121, 11.783643], [4.49073, 6.096997, 10.529424], [6.801579, 1.667935, 11.030266], [4.615547, -1.64464, 10.134054], [6.879758, 4.44559, 10.15444], [4.522454, 1.263921, 9.411419], [6.780795, 7.361458, 9.439706], [4.586341, 4.026952, 8.51301], [6.901337, -0.384171, 9.002858], [4.390127, 6.966049, 7.789075], [6.898735, 2.369496, 8.157055], [4.575057, -0.776853, 7.444704], [6.92775, 5.308242, 7.406092], [4.656985, 1.913822, 6.481666], [6.51601, 8.143644, 6.745871], [4.831803, 4.927325, 5.837605], [7.256801, 0.41641, 6.056909], [3.54165, 8.42296, 5.102892], [6.775891, 3.101288, 5.43892]]}, "relaxed_by_dft_angstrom": {"symbols": ["Ti", "Ti", "Ti", "Ti", "Ti", "Ti", "Ti", "Ti", "Ti", "Ti", "Ti", "Ti", "Ti", "Ti", "Ti", "Ti", "Ti", "Ti", "Ti", "Ti", "Na", "Ti", "Ti", "Ti", "Ti", "Ti", "Ti", "Ti", "Ti", "Ti", "Ti", "Ti", "Ti", "Ti", "Ti", "Ti", "Ti", "Ti", "Ti", "Ti", "Ti", "Ti", "Ti", "Ti", "Ti", "Ti", "Ti", "Ti", "Ti", "Ti", "Ti", "Ti", "Ti", "Ti", "Ti", "Ti", "Ti", "Ti", "Ti", "Ti", "Ti", "Ti", "Ti", "Ti", "Ti", "Ti", "Ti", "Ti", "Ti", "Ti", "Ti", "Ti", "Ti", "Ti", "Ti", "Ti", "Ti", "Ti", "Ti", "Ti", "Ti", "Ti", "Ti", "Ti", "Ti", "Ti", "Ti", "Ti", "Ti", "Ti", "Ti", "Ti", "Ti", "Ti", "Ti", "Ti", "Ti", "Ti", "Ti", "Ti", "Ti", "Ti", "Ti", "Ti", "Ti", "Ti", "Ti", "Ti", "Ti", "Ti", "Ti", "Ti"], "cell": [[9.2738, 0.0, 0.0], [0.0, 10.582654, 0.0], [2.086605, -4.938572, 19.524311]], "positions": [[8.268534, -0.013501, 15.126688], [10.482241, 6.116215, 14.910617], [7.606813, 2.856769, 15.828088], [10.346632, -1.561763, 15.532459], [7.990054, 5.672494, 16.443988], [10.244202, 1.18822, 16.410506], [7.955892, -2.048173, 17.188189], [10.098533, 4.06247, 16.862938], [7.917471, 0.757194, 17.979944], [10.287246, -3.699103, 17.649187], [7.842805, 3.643268, 18.529403], [10.228609, -0.877398, 18.380316], [7.940565, -4.08046, 19.287889], [10.236851, 2.037742, 19.06684], [1.177114, 3.724704, 0.455364], [3.48361, 9.787833, 0.243433], [1.194224, 6.577892, 1.137934], [3.579525, 2.064544, 0.964644], [1.123323, 9.377826, 1.82176], [3.522011, 4.938486, 1.550897], [1.298892, 1.690859, 2.847951], [3.447339, 7.735016, 2.339488], [1.165147, 4.571724, 3.133464], [3.468131, -0.027476, 3.080025], [1.040237, 7.274944, 4.001646], [3.88791, 2.900981, 3.807718], [0.914553, -0.525742, 4.719108], [3.104305, 5.733744, 4.451494], [9.227248, 2.615414, 14.108028], [3.210668, -2.702371, 14.463826], [8.825487, 5.308413, 13.442337], [1.928903, 0.797261, 13.738379], [9.500364, -2.422579, 12.810579], [2.114387, 3.760977, 13.125819], [9.099669, 0.404587, 12.169052], [2.16337, 6.486533, 12.140564], [9.136935, 3.347263, 11.391233], [2.362388, -1.242898, 11.797624], [9.123929, 6.105457, 10.530035], [2.144934, 1.678144, 11.057567], [9.227678, -1.640362, 10.119621], [2.24074, 4.453457, 10.189607], [9.135145, 1.259797, 9.40256], [2.144159, 7.380069, 9.452293], [9.221738, 4.050648, 8.531961], [2.261799, -0.381706, 9.05703], [9.007423, 6.958542, 7.758468], [2.223754, 2.367683, 8.203084], [9.225969, -0.738873, 7.450422], [2.272498, 5.325608, 7.44835], [9.280794, 2.014249, 6.407852], [1.863661, 8.128121, 6.750257], [9.505507, 4.926756, 5.799837], [2.542136, 0.392829, 6.146465], [8.179255, 8.393027, 5.12732], [2.279911, 3.180611, 5.580761], [3.628364, -0.014274, 15.130545], [5.856191, 6.11557, 14.906749], [2.974041, 2.853379, 15.843226], [5.708643, -1.556338, 15.535879], [3.358085, 5.672885, 16.423859], [5.621363, 1.185798, 16.407366], [3.319761, -2.050755, 17.205184], [5.462091, 4.065297, 16.866417], [3.285563, 0.765512, 17.959812], [5.653675, -3.69362, 17.648636], [3.204014, 3.670449, 18.548572], [5.599795, -0.882256, 18.398502], [3.309752, -4.129405, 19.265574], [5.589395, 2.044185, 19.06504], [5.83627, 3.649596, 0.46911], [8.069858, 9.781679, 0.239649], [5.823951, 6.597933, 1.130181], [8.176864, 2.040246, 0.954009], [5.75573, 9.37555, 1.879503], [8.144597, 4.945886, 1.572247], [5.912515, 1.609966, 2.634904], [8.098108, 7.74076, 2.33846], [5.800385, 4.55659, 3.128965], [8.018105, -0.045657, 3.092947], [5.687443, 7.307234, 3.984653], [8.270871, 2.969634, 3.664023], [5.516327, -0.363166, 4.676146], [7.718684, 5.730246, 4.454801], [4.595204, 2.620589, 14.119909], [7.840498, -2.695768, 14.452104], [4.19193, 5.306637, 13.442374], [6.569093, 0.801605, 13.728222], [4.871213, -2.420609, 12.819], [6.75394, 3.761015, 13.109348], [4.460494, 0.407937, 12.171925], [6.80247, 6.486704, 12.126893], [4.506289, 3.337657, 11.403186], [6.99539, -1.23536, 11.782027], [4.486368, 6.099493, 10.53367], [6.792551, 1.668744, 11.0363], [4.60654, -1.651011, 10.133487], [6.872175, 4.448878, 10.161617], [4.499854, 1.265768, 9.426407], [6.782122, 7.36108, 9.433825], [4.582283, 4.023651, 8.527226], [6.882568, -0.382888, 9.006622], [4.387868, 6.955777, 7.788677], [6.890272, 2.356641, 8.168806], [4.559584, -0.785033, 7.44631], [6.915622, 5.29364, 7.402784], [4.647799, 1.91441, 6.528852], [6.49467, 8.138608, 6.729884], [4.843641, 4.936526, 5.820009], [7.284148, 0.410343, 6.038172], [3.535218, 8.43026, 5.081209], [6.755063, 3.100316, 5.440513]]}}, {"cell": "clean (10-11) twin boundary", "k_mesh": [4, 6, 1], "energy_eV": -210366.14538684112, "stress_GPa": [[1.9174, 0.0083, -0.1148], [0.0083, -0.379, 0.297], [-0.1148, 0.297, -0.4918]], "total_site_moment_bohr_magnetons": 0.0, "start_made_by": "relaxation in the learned potential PET-MAD", "start_angstrom": {"symbols": ["Ti", "Ti", "Ti", "Ti", "Ti", "Ti", "Ti", "Ti", "Ti", "Ti", "Ti", "Ti", "Ti", "Ti", "Ti", "Ti", "Ti", "Ti", "Ti", "Ti", "Ti", "Ti", "Ti", "Ti", "Ti", "Ti", "Ti", "Ti", "Ti", "Ti", "Ti", "Ti", "Ti", "Ti", "Ti", "Ti", "Ti", "Ti", "Ti", "Ti", "Ti", "Ti", "Ti", "Ti", "Ti", "Ti", "Ti", "Ti", "Ti", "Ti", "Ti", "Ti", "Ti", "Ti", "Ti", "Ti", "Ti", "Ti", "Ti", "Ti", "Ti", "Ti", "Ti", "Ti", "Ti", "Ti", "Ti", "Ti", "Ti", "Ti", "Ti", "Ti", "Ti", "Ti", "Ti", "Ti", "Ti", "Ti", "Ti", "Ti", "Ti", "Ti", "Ti", "Ti"], "cell": [[8.8053, -0.0, 0.0], [-1.46755, 5.287906, 0.0], [-0.073378, 0.969449, 31.313173]], "positions": [[3.486124, 5.436102, 23.640529], [3.490704, 1.723911, 25.576501], [2.013436, 4.234139, 25.853377], [0.542851, 2.951038, 27.968863], [3.483304, 5.728514, 27.950425], [2.016021, 4.259084, 30.094539], [0.551189, 1.717879, 30.318815], [3.560421, 4.540173, 1.024664], [2.095589, 1.998968, 1.24894], [0.628306, 0.529538, 3.393053], [3.568759, 3.307015, 3.374616], [2.098174, 2.023913, 5.490102], [3.556006, 4.534141, 5.766978], [0.625486, 0.82195, 7.702949], [2.029194, 2.969499, 23.308551], [0.556047, 1.35005, 21.420337], [3.504996, 4.187497, 21.060325], [2.030999, 2.549173, 19.199311], [2.048123, 5.394744, 18.825165], [3.50841, 3.748591, 16.974285], [2.059592, 1.309107, 16.595718], [2.052018, 4.948945, 14.74776], [0.6032, 2.509461, 14.369194], [2.063487, 0.863308, 12.518314], [2.080611, 3.708879, 12.144168], [0.606614, 2.070555, 10.283154], [3.555563, 4.908002, 9.923141], [2.082416, 3.288553, 8.034928], [6.421224, 5.436102, 23.640529], [6.425804, 1.723911, 25.576501], [4.948536, 4.234139, 25.853377], [3.477951, 2.951038, 27.968863], [6.418404, 5.728514, 27.950425], [4.951121, 4.259084, 30.094539], [3.486289, 1.717879, 30.318815], [6.495521, 4.540173, 1.024664], [5.030689, 1.998968, 1.24894], [3.563406, 0.529538, 3.393053], [6.503859, 3.307015, 3.374616], [5.033274, 2.023913, 5.490102], [6.491106, 4.534141, 5.766978], [3.560586, 0.82195, 7.702949], [4.964294, 2.969499, 23.308551], [3.491147, 1.35005, 21.420337], [6.440096, 4.187497, 21.060325], [4.966099, 2.549173, 19.199311], [4.983223, 5.394744, 18.825165], [6.44351, 3.748591, 16.974285], [4.994692, 1.309107, 16.595718], [4.987118, 4.948945, 14.74776], [3.5383, 2.509461, 14.369194], [4.998587, 0.863308, 12.518314], [5.015711, 3.708879, 12.144168], [3.541714, 2.070555, 10.283154], [6.490663, 4.908002, 9.923141], [5.017516, 3.288553, 8.034928], [0.551024, 5.436102, 23.640529], [0.555604, 1.723911, 25.576501], [-0.921664, 4.234139, 25.853377], [6.413051, 2.951038, 27.968863], [0.548204, 5.728514, 27.950425], [-0.919079, 4.259084, 30.094539], [6.421389, 1.717879, 30.318815], [0.625321, 4.540173, 1.024664], [7.965789, 1.998968, 1.24894], [6.498506, 0.529538, 3.393053], [0.633659, 3.307015, 3.374616], [7.968374, 2.023913, 5.490102], [0.620906, 4.534141, 5.766978], [6.495686, 0.82195, 7.702949], [7.899394, 2.969499, 23.308551], [6.426247, 1.35005, 21.420337], [0.569896, 4.187497, 21.060325], [7.901199, 2.549173, 19.199311], [-0.886977, 5.394744, 18.825165], [0.57331, 3.748591, 16.974285], [7.929792, 1.309107, 16.595718], [-0.883082, 4.948945, 14.74776], [6.4734, 2.509461, 14.369194], [7.933687, 0.863308, 12.518314], [-0.854489, 3.708879, 12.144168], [6.476814, 2.070555, 10.283154], [0.620463, 4.908002, 9.923141], [-0.852684, 3.288553, 8.034928]]}, "relaxed_by_dft_angstrom": {"symbols": ["Ti", "Ti", "Ti", "Ti", "Ti", "Ti", "Ti", "Ti", "Ti", "Ti", "Ti", "Ti", "Ti", "Ti", "Ti", "Ti", "Ti", "Ti", "Ti", "Ti", "Ti", "Ti", "Ti", "Ti", "Ti", "Ti", "Ti", "Ti", "Ti", "Ti", "Ti", "Ti", "Ti", "Ti", "Ti", "Ti", "Ti", "Ti", "Ti", "Ti", "Ti", "Ti", "Ti", "Ti", "Ti", "Ti", "Ti", "Ti", "Ti", "Ti", "Ti", "Ti", "Ti", "Ti", "Ti", "Ti", "Ti", "Ti", "Ti", "Ti", "Ti", "Ti", "Ti", "Ti", "Ti", "Ti", "Ti", "Ti", "Ti", "Ti", "Ti", "Ti", "Ti", "Ti", "Ti", "Ti", "Ti", "Ti", "Ti", "Ti", "Ti", "Ti", "Ti", "Ti"], "cell": [[8.8053, 0.0, 0.0], [-1.46755, 5.287906, 0.0], [-0.073378, 0.969449, 31.313173]], "positions": [[3.495286, 5.414456, 23.63594], [3.494652, 1.707471, 25.536297], [2.023453, 4.215751, 25.852533], [0.554068, 2.956346, 27.962268], [3.489871, 5.748814, 27.931642], [2.02027, 4.261156, 30.074581], [0.552258, 1.728696, 30.354635], [3.559352, 4.529356, 0.988843], [2.09134, 1.996896, 1.268897], [0.621739, 0.509238, 3.411836], [3.557542, 3.301706, 3.381211], [2.088157, 2.042301, 5.490946], [3.552058, 4.550581, 5.807181], [0.616324, 0.843596, 7.707539], [2.031868, 2.946477, 23.2965], [0.565775, 1.336462, 21.414758], [3.506016, 4.17412, 21.056302], [2.039961, 2.541914, 19.194436], [2.046486, 5.387071, 18.822816], [3.515363, 3.746804, 16.9704], [2.055124, 1.305577, 16.597514], [2.056486, 4.952475, 14.745965], [0.596247, 2.511248, 14.373079], [2.065124, 0.870981, 12.520663], [2.071649, 3.716138, 12.149042], [0.605594, 2.083932, 10.287177], [3.545835, 4.92159, 9.92872], [2.079742, 3.311575, 8.046978], [6.430386, 5.414456, 23.63594], [6.429752, 1.707471, 25.536297], [4.958553, 4.215751, 25.852533], [3.489168, 2.956346, 27.962268], [6.424971, 5.748814, 27.931642], [4.95537, 4.261156, 30.074581], [3.487358, 1.728696, 30.354635], [6.494452, 4.529356, 0.988843], [5.02644, 1.996896, 1.268897], [3.556839, 0.509238, 3.411836], [6.492642, 3.301706, 3.381211], [5.023257, 2.042301, 5.490946], [6.487158, 4.550581, 5.807181], [3.551424, 0.843596, 7.707539], [4.966968, 2.946477, 23.2965], [3.500875, 1.336462, 21.414758], [6.441116, 4.17412, 21.056302], [4.975061, 2.541914, 19.194436], [4.981586, 5.387071, 18.822816], [6.450463, 3.746804, 16.9704], [4.990224, 1.305577, 16.597514], [4.991586, 4.952475, 14.745965], [3.531347, 2.511248, 14.373079], [5.000224, 0.870981, 12.520663], [5.006749, 3.716138, 12.149042], [3.540694, 2.083932, 10.287177], [6.480935, 4.92159, 9.92872], [5.014842, 3.311575, 8.046978], [0.560186, 5.414456, 23.63594], [0.559552, 1.707471, 25.536297], [-0.911647, 4.215751, 25.852533], [6.424268, 2.956346, 27.962268], [0.554771, 5.748814, 27.931642], [-0.91483, 4.261156, 30.074581], [6.422458, 1.728696, 30.354635], [0.624252, 4.529356, 0.988843], [7.96154, 1.996896, 1.268897], [6.491939, 0.509238, 3.411836], [0.622442, 3.301706, 3.381211], [7.958357, 2.042301, 5.490946], [0.616958, 4.550581, 5.807181], [6.486524, 0.843596, 7.707539], [7.902068, 2.946477, 23.2965], [6.435975, 1.336462, 21.414758], [0.570916, 4.17412, 21.056302], [7.910161, 2.541914, 19.194436], [-0.888614, 5.387071, 18.822816], [0.580263, 3.746804, 16.9704], [7.925324, 1.305577, 16.597514], [-0.878614, 4.952475, 14.745965], [6.466447, 2.511248, 14.373079], [7.935324, 0.870981, 12.520663], [-0.863451, 3.716138, 12.149042], [6.475794, 2.083932, 10.287177], [0.610735, 4.92159, 9.92872], [-0.855358, 3.311575, 8.046978]]}}, {"cell": "(10-11) twin boundary with one Na", "site": "in place of one Ti, 0.0 Å from site 1, with like sites only 2.94 Å apart, 13 neighbours at 2.85–3.22 Å and the next at 4.02", "energy_from_the_grain_eV": -0.097, "k_mesh": [4, 6, 1], "energy_eV": -209348.0300842482, "stress_GPa": [[1.0733, 0.0209, -0.1098], [0.0209, -0.8258, 0.2963], [-0.1098, 0.2963, -0.778]], "total_site_moment_bohr_magnetons": 0.0, "start_made_by": "relaxation in the learned potential PET-MAD", "start_angstrom": {"symbols": ["Ti", "Ti", "Ti", "Ti", "Ti", "Ti", "Ti", "Ti", "Ti", "Ti", "Ti", "Ti", "Ti", "Ti", "Ti", "Ti", "Ti", "Ti", "Ti", "Ti", "Ti", "Ti", "Ti", "Ti", "Ti", "Ti", "Ti", "Ti", "Ti", "Ti", "Ti", "Ti", "Ti", "Ti", "Ti", "Ti", "Ti", "Ti", "Ti", "Ti", "Ti", "Ti", "Ti", "Ti", "Ti", "Ti", "Ti", "Ti", "Ti", "Ti", "Ti", "Ti", "Ti", "Ti", "Ti", "Ti", "Ti", "Ti", "Ti", "Ti", "Na", "Ti", "Ti", "Ti", "Ti", "Ti", "Ti", "Ti", "Ti", "Ti", "Ti", "Ti", "Ti", "Ti", "Ti", "Ti", "Ti", "Ti", "Ti", "Ti", "Ti", "Ti", "Ti", "Ti"], "cell": [[8.8053, 0.0, 0.0], [-1.46755, 5.287906, 0.0], [-0.073378, 0.969449, 31.313173]], "positions": [[3.506953, 5.416596, 23.618462], [3.493633, 1.73554, 25.448167], [2.061617, 4.166296, 25.873948], [0.499966, 2.890539, 27.956685], [3.59135, 5.747948, 27.934768], [2.063675, 4.196109, 30.052021], [0.541349, 1.824358, 30.446121], [3.57045, 4.535714, 1.024634], [2.113102, 1.976213, 1.296927], [0.625973, 0.509136, 3.437345], [3.55788, 3.298888, 3.4099], [2.089306, 2.042444, 5.50594], [3.555195, 4.547541, 5.83092], [0.621791, 0.843245, 7.725187], [2.047719, 2.940728, 23.278532], [0.567988, 1.335273, 21.415227], [3.50767, 4.172006, 21.038171], [2.040538, 2.537091, 19.194685], [2.049579, 5.385731, 18.817395], [3.514132, 3.744633, 16.967933], [2.057491, 1.305211, 16.595723], [2.057145, 4.95141, 14.748415], [0.599766, 2.511649, 14.374873], [2.06714, 0.870042, 12.528578], [2.074803, 3.716913, 12.155009], [0.608413, 2.083407, 10.300211], [3.548289, 4.923468, 9.939116], [2.08187, 3.310486, 8.062249], [6.42161, 5.428373, 23.60434], [6.441051, 1.695075, 25.549674], [4.960948, 4.210598, 25.825088], [3.53191, 3.011117, 27.964861], [6.333432, 5.733738, 27.937497], [4.956793, 4.25358, 30.112744], [3.500477, 1.749627, 30.448567], [6.494794, 4.540034, 1.032217], [5.043755, 1.997082, 1.316774], [3.569118, 0.505754, 3.436735], [6.492718, 3.308633, 3.42085], [5.024395, 2.040062, 5.514387], [6.492623, 4.548964, 5.839866], [3.553606, 0.843968, 7.723092], [4.984907, 2.949417, 23.257773], [3.503315, 1.33034, 21.415868], [6.44257, 4.182367, 21.027842], [4.972642, 2.539701, 19.184527], [4.980726, 5.388802, 18.802162], [6.453088, 3.743326, 16.969363], [4.989816, 1.30602, 16.59059], [4.993028, 4.950133, 14.750022], [3.532939, 2.511733, 14.373311], [5.002154, 0.870126, 12.529], [5.009455, 3.717737, 12.154145], [3.542148, 2.083228, 10.299451], [6.484617, 4.922443, 9.938324], [5.016771, 3.310094, 8.06751], [0.557857, 5.380059, 23.652982], [0.551782, 1.804428, 25.440226], [-0.951777, 4.228192, 25.82991], [6.433749, 2.987874, 27.970356], [0.562403, 5.777901, 27.945666], [-0.957304, 4.262367, 30.100031], [6.431847, 1.714585, 30.357648], [0.625035, 4.483446, 0.963643], [7.935244, 2.005039, 1.305028], [6.494838, 0.50762, 3.449939], [0.624595, 3.309445, 3.399971], [7.966933, 2.040744, 5.509822], [0.618826, 4.550773, 5.822055], [6.489102, 0.845313, 7.722741], [7.870957, 2.962306, 23.266206], [6.433081, 1.334198, 21.386279], [0.572432, 4.176183, 21.041829], [7.915032, 2.539179, 19.189288], [-0.885396, 5.388113, 18.815768], [0.582196, 3.745178, 16.970795], [7.929211, 1.306277, 16.591562], [-0.876756, 4.950821, 14.749802], [6.469158, 2.511648, 14.373203], [7.937703, 0.869438, 12.5289], [-0.860157, 3.716552, 12.155186], [6.479264, 2.082986, 10.300482], [0.614229, 4.921856, 9.940368], [-0.849778, 3.310638, 8.06456]]}, "relaxed_by_dft_angstrom": {"symbols": ["Ti", "Ti", "Ti", "Ti", "Ti", "Ti", "Ti", "Ti", "Ti", "Ti", "Ti", "Ti", "Ti", "Ti", "Ti", "Ti", "Ti", "Ti", "Ti", "Ti", "Ti", "Ti", "Ti", "Ti", "Ti", "Ti", "Ti", "Ti", "Ti", "Ti", "Ti", "Ti", "Ti", "Ti", "Ti", "Ti", "Ti", "Ti", "Ti", "Ti", "Ti", "Ti", "Ti", "Ti", "Ti", "Ti", "Ti", "Ti", "Ti", "Ti", "Ti", "Ti", "Ti", "Ti", "Ti", "Ti", "Ti", "Ti", "Ti", "Ti", "Na", "Ti", "Ti", "Ti", "Ti", "Ti", "Ti", "Ti", "Ti", "Ti", "Ti", "Ti", "Ti", "Ti", "Ti", "Ti", "Ti", "Ti", "Ti", "Ti", "Ti", "Ti", "Ti", "Ti"], "cell": [[8.8053, 0.0, 0.0], [-1.46755, 5.287906, 0.0], [-0.073378, 0.969449, 31.313173]], "positions": [[3.497759, 5.415526, 23.609208], [3.507831, 1.731742, 25.475601], [2.096929, 4.171645, 25.865664], [0.531533, 2.845969, 27.959728], [3.585555, 5.751996, 27.937802], [2.099057, 4.204997, 30.071507], [0.531127, 1.841487, 30.423862], [3.558263, 4.530512, 1.02478], [2.111901, 1.983878, 1.293165], [0.619756, 0.519743, 3.434829], [3.553463, 3.302156, 3.403987], [2.08562, 2.051614, 5.500189], [3.550226, 4.555901, 5.828554], [0.616095, 0.851, 7.719352], [2.053029, 2.931734, 23.289872], [0.568586, 1.338739, 21.404328], [3.502772, 4.162006, 21.041129], [2.039104, 2.532762, 19.193296], [2.052588, 5.381091, 18.819496], [3.518288, 3.743931, 16.971227], [2.056737, 1.305924, 16.595549], [2.056458, 4.953114, 14.747976], [0.596702, 2.51265, 14.375002], [2.065659, 0.875535, 12.526424], [2.070888, 3.721712, 12.15426], [0.604563, 2.090017, 10.297684], [3.544119, 4.930174, 9.93661], [2.077619, 3.318334, 8.059644], [6.451371, 5.414342, 23.617744], [6.442643, 1.704963, 25.528958], [4.963675, 4.193846, 25.839084], [3.529883, 2.992351, 27.966005], [6.334705, 5.732864, 27.941699], [4.958379, 4.240691, 30.098178], [3.505552, 1.750188, 30.418516], [6.507772, 4.528076, 1.020165], [5.031322, 2.014097, 1.302355], [3.564616, 0.512875, 3.437579], [6.492989, 3.311058, 3.407936], [5.020743, 2.050045, 5.508704], [6.487831, 4.556468, 5.831992], [3.54887, 0.851569, 7.719115], [4.983877, 2.963171, 23.270913], [3.515478, 1.330962, 21.410807], [6.449683, 4.168464, 21.042773], [4.978126, 2.541554, 19.186668], [4.983565, 5.386433, 18.81158], [6.451834, 3.744021, 16.970552], [4.990074, 1.302505, 16.594305], [4.994193, 4.954201, 14.748783], [3.532328, 2.51433, 14.374694], [5.000305, 0.874636, 12.527495], [5.006402, 3.721543, 12.153755], [3.539027, 2.090559, 10.297618], [6.480322, 4.929392, 9.936327], [5.012603, 3.318947, 8.063896], [0.554878, 5.365093, 23.647488], [0.550655, 1.81862, 25.478664], [-0.965039, 4.208698, 25.820973], [6.428944, 2.958036, 27.964692], [0.569172, 5.716093, 27.953989], [-0.971284, 4.25551, 30.117979], [6.431313, 1.728476, 30.377431], [0.621171, 4.47575, 0.972872], [7.932271, 2.004012, 1.299897], [6.484437, 0.512498, 3.441491], [0.622292, 3.323693, 3.397254], [7.959528, 2.04924, 5.500411], [0.614353, 4.556451, 5.822269], [6.485032, 0.853004, 7.718947], [7.878383, 2.949542, 23.275939], [6.432122, 1.320308, 21.402618], [0.577769, 4.183346, 21.046131], [7.919648, 2.538548, 19.195517], [-0.88783, 5.381369, 18.818952], [0.584279, 3.746912, 16.968525], [7.929353, 1.305882, 16.59605], [-0.876754, 4.952692, 14.749769], [6.466954, 2.514471, 14.374417], [7.9354, 0.875156, 12.526368], [-0.863511, 3.721838, 12.154292], [6.475854, 2.090657, 10.298428], [0.609964, 4.929005, 9.937477], [-0.855255, 3.318907, 8.060208]]}}, {"cell": "(10-11) twin boundary with one Na", "site": "in place of one Ti, 0.0 Å from site 5, with like sites only 2.82 Å apart, 12 neighbours at 2.80–3.06 Å and the next at 4.03", "energy_from_the_grain_eV": -0.068, "k_mesh": [4, 6, 1], "energy_eV": -209348.00152553915, "stress_GPa": [[1.2298, 0.0308, -0.1453], [0.0308, -0.7645, 0.2654], [-0.1453, 0.2654, -0.7576]], "total_site_moment_bohr_magnetons": 0.0, "start_made_by": "relaxation in the learned potential PET-MAD", "start_angstrom": {"symbols": ["Ti", "Ti", "Ti", "Ti", "Ti", "Na", "Ti", "Ti", "Ti", "Ti", "Ti", "Ti", "Ti", "Ti", "Ti", "Ti", "Ti", "Ti", "Ti", "Ti", "Ti", "Ti", "Ti", "Ti", "Ti", "Ti", "Ti", "Ti", "Ti", "Ti", "Ti", "Ti", "Ti", "Ti", "Ti", "Ti", "Ti", "Ti", "Ti", "Ti", "Ti", "Ti", "Ti", "Ti", "Ti", "Ti", "Ti", "Ti", "Ti", "Ti", "Ti", "Ti", "Ti", "Ti", "Ti", "Ti", "Ti", "Ti", "Ti", "Ti", "Ti", "Ti", "Ti", "Ti", "Ti", "Ti", "Ti", "Ti", "Ti", "Ti", "Ti", "Ti", "Ti", "Ti", "Ti", "Ti", "Ti", "Ti", "Ti", "Ti", "Ti", "Ti", "Ti", "Ti"], "cell": [[8.8053, 0.0, 0.0], [-1.46755, 5.287906, 0.0], [-0.073378, 0.969449, 31.313173]], "positions": [[3.504297, 5.409828, 23.638562], [3.492458, 1.707392, 25.507116], [2.019514, 4.201905, 25.885355], [0.519437, 2.948706, 27.910843], [3.538187, 5.778652, 27.860591], [2.001093, 4.300435, 30.055253], [0.508562, 1.663059, 30.345287], [3.627552, 4.529723, 1.023849], [2.078361, 1.997491, 1.344067], [0.636586, 0.516368, 3.446514], [3.579235, 3.289479, 3.398558], [2.101402, 2.040714, 5.500841], [3.556919, 4.545423, 5.827952], [0.622674, 0.84703, 7.718481], [2.035085, 2.945244, 23.292138], [0.570391, 1.331567, 21.415355], [3.507072, 4.169519, 21.05426], [2.04342, 2.53702, 19.194772], [2.050966, 5.384018, 18.823428], [3.516467, 3.743876, 16.972671], [2.058325, 1.303352, 16.599234], [2.059146, 4.950627, 14.752281], [0.600184, 2.510596, 14.378649], [2.068166, 0.86983, 12.530532], [2.075902, 3.716588, 12.157845], [0.611037, 2.084112, 10.299551], [3.550462, 4.922447, 9.940747], [2.084502, 3.310442, 8.059436], [6.423356, 5.411149, 23.623881], [6.437358, 1.706741, 25.538724], [4.961551, 4.213251, 25.837423], [3.512861, 2.895054, 27.94495], [6.42488, 5.757676, 27.911345], [5.001204, 4.283205, 30.110342], [3.53708, 1.785603, 30.415665], [6.490441, 4.521502, 1.020378], [5.042029, 1.98286, 1.265574], [3.566008, 0.485719, 3.400869], [6.494406, 3.316827, 3.41221], [5.02121, 2.036559, 5.508486], [6.489723, 4.548959, 5.835434], [3.556569, 0.844348, 7.726046], [4.974327, 2.941289, 23.281308], [3.50073, 1.329866, 21.420017], [6.443073, 4.17219, 21.045609], [4.975365, 2.537985, 19.19462], [4.982546, 5.384205, 18.817366], [6.453292, 3.742568, 16.973516], [4.992045, 1.304111, 16.59903], [4.993992, 4.950134, 14.752648], [3.534922, 2.510387, 14.37759], [5.003812, 0.870076, 12.53061], [5.011226, 3.717314, 12.157226], [3.544041, 2.083214, 10.301478], [6.485414, 4.923735, 9.938958], [5.019603, 3.310348, 8.064893], [0.559348, 5.405521, 23.625603], [0.554856, 1.719513, 25.506344], [-0.911378, 4.219546, 25.830644], [6.423118, 2.979028, 27.973388], [0.505877, 5.828036, 27.90124], [-0.971126, 4.258919, 30.116642], [6.408309, 1.731143, 30.357304], [0.561059, 4.610968, 1.012204], [7.982129, 1.982392, 1.294796], [6.495753, 0.518192, 3.450328], [0.610256, 3.301251, 3.390923], [7.964398, 2.049425, 5.513893], [0.626493, 4.55016, 5.829221], [6.491301, 0.844513, 7.72126], [7.896452, 2.948384, 23.276421], [6.434719, 1.329909, 21.405426], [0.574411, 4.170483, 21.047893], [7.912055, 2.536728, 19.194673], [-0.886175, 5.384508, 18.820682], [0.582792, 3.743414, 16.975194], [7.929023, 1.303718, 16.598616], [-0.876156, 4.95044, 14.75233], [6.470265, 2.510405, 14.377756], [7.939143, 0.869894, 12.5301], [-0.858774, 3.716272, 12.156352], [6.479501, 2.083646, 10.300394], [0.616263, 4.922368, 9.94028], [-0.849904, 3.312753, 8.067695]]}, "relaxed_by_dft_angstrom": {"symbols": ["Ti", "Ti", "Ti", "Ti", "Ti", "Na", "Ti", "Ti", "Ti", "Ti", "Ti", "Ti", "Ti", "Ti", "Ti", "Ti", "Ti", "Ti", "Ti", "Ti", "Ti", "Ti", "Ti", "Ti", "Ti", "Ti", "Ti", "Ti", "Ti", "Ti", "Ti", "Ti", "Ti", "Ti", "Ti", "Ti", "Ti", "Ti", "Ti", "Ti", "Ti", "Ti", "Ti", "Ti", "Ti", "Ti", "Ti", "Ti", "Ti", "Ti", "Ti", "Ti", "Ti", "Ti", "Ti", "Ti", "Ti", "Ti", "Ti", "Ti", "Ti", "Ti", "Ti", "Ti", "Ti", "Ti", "Ti", "Ti", "Ti", "Ti", "Ti", "Ti", "Ti", "Ti", "Ti", "Ti", "Ti", "Ti", "Ti", "Ti", "Ti", "Ti", "Ti", "Ti"], "cell": [[8.8053, 0.0, 0.0], [-1.46755, 5.287906, 0.0], [-0.073378, 0.969449, 31.313173]], "positions": [[3.509779, 5.398598, 23.638045], [3.497429, 1.686625, 25.514628], [2.017487, 4.175256, 25.872718], [0.510696, 2.940848, 27.898492], [3.533041, 5.74793, 27.839854], [2.005427, 4.290096, 30.050357], [0.4949, 1.699898, 30.311619], [3.63304, 4.550101, 1.054828], [2.076119, 2.047945, 1.367195], [0.627801, 0.52549, 3.449494], [3.583878, 3.298095, 3.415063], [2.096861, 2.04364, 5.494205], [3.558791, 4.54723, 5.832067], [0.618115, 0.85069, 7.714092], [2.038257, 2.940219, 23.294619], [0.573946, 1.324807, 21.418164], [3.508997, 4.159866, 21.054255], [2.046458, 2.531642, 19.191359], [2.053485, 5.378522, 18.824049], [3.517413, 3.741438, 16.970538], [2.058052, 1.30129, 16.598515], [2.059709, 4.951236, 14.750791], [0.598298, 2.511431, 14.38019], [2.065078, 0.873366, 12.529268], [2.071117, 3.719147, 12.157527], [0.607511, 2.087839, 10.296627], [3.545125, 4.925635, 9.938021], [2.078681, 3.312346, 8.056415], [6.420515, 5.395909, 23.625068], [6.439889, 1.705504, 25.538296], [4.957358, 4.195612, 25.834317], [3.526311, 2.87182, 27.944663], [6.429064, 5.75127, 27.912651], [4.997857, 4.299363, 30.113569], [3.585093, 1.777969, 30.413056], [6.501867, 4.539746, 1.015469], [5.040558, 1.992276, 1.283275], [3.564151, 0.503482, 3.415575], [6.491772, 3.32322, 3.412356], [5.022448, 2.03613, 5.510656], [6.481335, 4.551081, 5.830888], [3.549936, 0.84664, 7.724337], [4.973226, 2.926171, 23.282296], [3.499762, 1.321505, 21.417338], [6.445878, 4.16209, 21.04762], [4.978557, 2.533196, 19.195504], [4.984304, 5.376929, 18.816464], [6.455766, 3.741272, 16.971801], [4.992067, 1.302107, 16.600125], [4.993861, 4.951987, 14.752749], [3.534096, 2.511165, 14.376742], [5.001562, 0.872867, 12.528038], [5.007941, 3.719826, 12.157525], [3.540666, 2.087944, 10.301282], [6.480758, 4.927573, 9.94075], [5.01685, 3.31322, 8.064179], [0.560476, 5.39854, 23.618976], [0.550994, 1.701741, 25.506807], [-0.904237, 4.197426, 25.830818], [6.422516, 2.95303, 27.981463], [0.498192, 5.820215, 27.890524], [-0.962752, 4.267003, 30.119245], [6.409689, 1.761734, 30.379689], [0.563132, 4.66364, 1.01861], [7.98934, 1.993529, 1.305763], [6.494634, 0.533167, 3.427669], [0.609851, 3.307936, 3.389327], [7.957421, 2.052102, 5.512739], [0.621126, 4.547359, 5.821101], [6.489459, 0.84747, 7.724622], [7.898379, 2.932678, 23.280307], [6.438655, 1.322585, 21.402246], [0.575767, 4.160841, 21.045588], [7.912183, 2.532921, 19.193676], [-0.885874, 5.379895, 18.82337], [0.584289, 3.742127, 16.9756], [7.930127, 1.302341, 16.598853], [-0.875793, 4.950574, 14.75046], [6.467453, 2.511641, 14.376853], [7.938363, 0.872957, 12.530193], [-0.861267, 3.718557, 12.155489], [6.475261, 2.08738, 10.301687], [0.613472, 4.926798, 9.940588], [-0.85532, 3.31856, 8.066121]]}}, {"cell": "(10-11) twin boundary with one Na", "site": "in place of one Ti, 0.0 Å from site 8, with like sites only 2.87 Å apart, 12 neighbours at 2.90–3.01 Å and the next at 4.09", "energy_from_the_grain_eV": 0.032, "k_mesh": [4, 6, 1], "energy_eV": -209347.89838068804, "stress_GPa": [[1.5012, 0.0316, -0.0902], [0.0316, -0.8332, 0.308], [-0.0902, 0.308, -0.8834]], "total_site_moment_bohr_magnetons": 0.0, "start_made_by": "relaxation in the learned potential PET-MAD", "start_angstrom": {"symbols": ["Ti", "Ti", "Ti", "Ti", "Ti", "Ti", "Ti", "Ti", "Ti", "Ti", "Ti", "Ti", "Ti", "Ti", "Ti", "Ti", "Ti", "Ti", "Ti", "Ti", "Ti", "Ti", "Ti", "Ti", "Ti", "Ti", "Ti", "Ti", "Ti", "Ti", "Ti", "Ti", "Ti", "Ti", "Ti", "Ti", "Ti", "Ti", "Ti", "Ti", "Ti", "Ti", "Ti", "Ti", "Ti", "Ti", "Ti", "Ti", "Ti", "Ti", "Na", "Ti", "Ti", "Ti", "Ti", "Ti", "Ti", "Ti", "Ti", "Ti", "Ti", "Ti", "Ti", "Ti", "Ti", "Ti", "Ti", "Ti", "Ti", "Ti", "Ti", "Ti", "Ti", "Ti", "Ti", "Ti", "Ti", "Ti", "Ti", "Ti", "Ti", "Ti", "Ti", "Ti"], "cell": [[8.8053, 0.0, 0.0], [-1.46755, 5.287906, 0.0], [-0.073378, 0.969449, 31.313173]], "positions": [[3.497158, 5.415944, 23.653789], [3.498289, 1.705963, 25.552731], [2.026926, 4.215267, 25.866255], [0.555397, 2.953779, 27.97299], [3.495759, 5.746093, 27.942099], [2.024703, 4.258315, 30.081173], [0.555759, 1.725762, 30.36031], [3.562127, 4.52723, 0.992098], [2.093287, 1.994612, 1.272594], [0.624632, 0.50705, 3.409826], [3.55665, 3.302361, 3.37941], [2.088463, 2.040113, 5.477645], [3.550387, 4.546168, 5.806046], [0.611838, 0.847719, 7.686158], [2.038379, 2.947643, 23.314893], [0.569449, 1.340642, 21.437167], [3.508854, 4.176916, 21.074462], [2.029895, 2.554216, 19.216665], [2.046488, 5.408139, 18.832008], [3.532571, 3.767984, 17.047997], [1.998393, 1.300083, 16.643775], [2.011895, 4.95223, 14.779033], [0.556487, 2.490658, 14.412973], [2.02779, 0.84885, 12.461168], [2.062768, 3.793286, 12.11459], [0.607117, 2.095613, 10.261775], [3.541413, 4.91065, 9.909751], [2.076087, 3.310096, 8.030891], [6.436415, 5.414384, 23.660547], [6.433939, 1.706288, 25.550789], [4.961117, 4.214225, 25.868632], [3.488717, 2.954092, 27.972791], [6.431271, 5.746499, 27.941538], [4.958883, 4.258228, 30.07965], [3.491345, 1.726132, 30.360779], [6.497854, 4.527243, 0.989301], [5.02858, 1.994438, 1.269716], [3.561739, 0.507778, 3.409013], [6.488598, 3.300714, 3.375201], [5.02366, 2.039945, 5.484913], [6.485025, 4.548524, 5.79475], [3.550583, 0.844737, 7.692039], [4.969503, 2.94784, 23.315523], [3.507019, 1.340625, 21.430559], [6.448382, 4.170529, 21.090944], [4.994748, 2.548789, 19.215908], [4.989963, 5.382346, 18.870856], [6.431607, 3.771251, 16.986693], [5.048478, 1.248699, 16.621388], [5.020025, 5.024692, 14.737871], [3.538713, 2.52056, 14.381008], [5.044942, 0.835225, 12.490071], [5.008921, 3.737532, 12.074046], [3.530012, 2.059849, 10.292266], [6.494176, 4.926405, 9.91418], [5.019198, 3.310625, 8.044295], [0.565602, 5.416781, 23.655137], [0.565247, 1.706192, 25.552791], [-0.906456, 4.214448, 25.869942], [6.424546, 2.953531, 27.973131], [0.561364, 5.745556, 27.944107], [-0.911518, 4.258224, 30.080241], [6.425525, 1.725825, 30.361084], [0.626964, 4.527891, 0.989167], [7.96418, 1.993924, 1.271374], [6.494349, 0.507302, 3.408233], [0.620243, 3.303076, 3.375322], [7.9567, 2.041764, 5.475296], [0.61818, 4.548032, 5.801323], [6.486913, 0.8417, 7.691053], [7.908417, 2.946323, 23.320147], [6.441849, 1.337485, 21.446479], [0.576868, 4.180009, 21.082708], [7.918545, 2.538724, 19.223539], [-0.882545, 5.383947, 18.86467], [0.599502, 3.762406, 16.965271], [7.926822, 1.321144, 16.627962], [-0.848609, 4.957751, 14.751122], [6.513576, 2.51045, 14.4107], [7.935211, 0.866015, 12.514072], [-0.866946, 3.700872, 12.159182], [6.478936, 2.086887, 10.263677], [0.590883, 4.92534, 9.901321], [-0.862232, 3.310673, 8.023377]]}, "relaxed_by_dft_angstrom": {"symbols": ["Ti", "Ti", "Ti", "Ti", "Ti", "Ti", "Ti", "Ti", "Ti", "Ti", "Ti", "Ti", "Ti", "Ti", "Ti", "Ti", "Ti", "Ti", "Ti", "Ti", "Ti", "Ti", "Ti", "Ti", "Ti", "Ti", "Ti", "Ti", "Ti", "Ti", "Ti", "Ti", "Ti", "Ti", "Ti", "Ti", "Ti", "Ti", "Ti", "Ti", "Ti", "Ti", "Ti", "Ti", "Ti", "Ti", "Ti", "Ti", "Ti", "Ti", "Na", "Ti", "Ti", "Ti", "Ti", "Ti", "Ti", "Ti", "Ti", "Ti", "Ti", "Ti", "Ti", "Ti", "Ti", "Ti", "Ti", "Ti", "Ti", "Ti", "Ti", "Ti", "Ti", "Ti", "Ti", "Ti", "Ti", "Ti", "Ti", "Ti", "Ti", "Ti", "Ti", "Ti"], "cell": [[8.8053, 0.0, 0.0], [-1.46755, 5.287906, 0.0], [-0.073378, 0.969449, 31.313173]], "positions": [[3.49782, 5.409378, 23.649851], [3.502391, 1.700668, 25.55236], [2.033206, 4.20742, 25.865786], [0.561324, 2.950687, 27.974096], [3.493916, 5.742824, 27.94153], [2.025088, 4.259146, 30.081752], [0.554264, 1.727722, 30.360047], [3.562938, 4.530252, 0.989825], [2.090285, 1.998588, 1.270839], [0.617262, 0.51505, 3.407074], [3.556862, 3.307243, 3.376571], [2.08219, 2.04682, 5.474523], [3.544252, 4.552562, 5.801546], [0.61276, 0.850105, 7.696499], [2.040143, 2.940629, 23.310013], [0.568716, 1.332417, 21.431343], [3.514144, 4.160691, 21.067584], [2.015814, 2.557071, 19.229825], [2.042803, 5.404994, 18.833356], [3.538339, 3.736376, 17.074439], [1.996353, 1.304777, 16.656132], [1.972246, 4.935891, 14.803342], [0.554286, 2.478764, 14.404349], [2.008048, 0.872026, 12.445137], [2.067991, 3.843077, 12.140178], [0.630365, 2.105238, 10.270242], [3.545796, 4.91604, 9.913634], [2.077032, 3.326884, 8.016055], [6.442957, 5.405598, 23.659613], [6.435592, 1.703083, 25.546887], [4.963854, 4.209401, 25.871785], [3.494312, 2.951173, 27.973115], [6.430465, 5.742509, 27.94027], [4.960219, 4.25878, 30.079056], [3.488488, 1.727171, 30.35969], [6.49589, 4.530389, 0.988038], [5.026093, 1.997801, 1.266496], [3.557829, 0.515877, 3.403493], [6.487708, 3.305419, 3.373361], [5.021313, 2.048049, 5.484955], [6.485596, 4.562699, 5.789455], [3.553565, 0.864711, 7.696656], [4.967949, 2.945332, 23.31978], [3.514955, 1.327789, 21.434894], [6.444653, 4.169246, 21.082154], [4.994366, 2.542447, 19.202775], [4.981822, 5.380896, 18.874429], [6.418539, 3.762451, 17.010337], [5.052596, 1.196258, 16.599436], [5.040939, 5.004828, 14.704977], [3.542464, 2.514604, 14.375396], [5.086258, 0.869452, 12.491243], [5.021005, 3.731664, 12.071091], [3.522715, 2.061262, 10.282378], [6.49934, 4.954949, 9.92339], [5.027856, 3.322054, 8.042487], [0.564945, 5.407721, 23.660952], [0.56559, 1.704636, 25.552674], [-0.905726, 4.210076, 25.870318], [6.430788, 2.950021, 27.971608], [0.561409, 5.742041, 27.939879], [-0.909949, 4.259338, 30.07939], [6.424209, 1.727404, 30.358113], [0.626126, 4.529977, 0.989607], [7.959933, 1.998234, 1.268209], [6.489922, 0.516029, 3.412635], [0.619756, 3.309891, 3.37708], [7.956673, 2.054703, 5.476902], [0.619759, 4.559127, 5.805757], [6.479239, 0.843003, 7.687269], [7.910682, 2.937958, 23.319731], [6.434162, 1.331104, 21.450467], [0.571681, 4.175172, 21.085604], [7.923048, 2.527857, 19.231571], [-0.882188, 5.36648, 18.855023], [0.579718, 3.768891, 16.979788], [7.924843, 1.312911, 16.622647], [-0.851744, 4.938169, 14.762902], [6.523939, 2.515063, 14.413202], [7.934892, 0.856257, 12.518559], [-0.863836, 3.701503, 12.158126], [6.479515, 2.099124, 10.243741], [0.590417, 4.927477, 9.900177], [-0.869281, 3.314446, 8.030468]]}}, {"cell": "clean Σ7(0001) twist boundary", "k_mesh": [5, 5, 1], "energy_eV": -210364.32520815844, "stress_GPa": [[0.4088, 0.0046, 0.0438], [0.0046, 0.4026, -0.0083], [0.0438, -0.0083, -0.0734]], "total_site_moment_bohr_magnetons": 0.0, "start_made_by": "relaxation in the learned potential PET-MAD", "start_angstrom": {"symbols": ["Ti", "Ti", "Ti", "Ti", "Ti", "Ti", "Ti", "Ti", "Ti", "Ti", "Ti", "Ti", "Ti", "Ti", "Ti", "Ti", "Ti", "Ti", "Ti", "Ti", "Ti", "Ti", "Ti", "Ti", "Ti", "Ti", "Ti", "Ti", "Ti", "Ti", "Ti", "Ti", "Ti", "Ti", "Ti", "Ti", "Ti", "Ti", "Ti", "Ti", "Ti", "Ti", "Ti", "Ti", "Ti", "Ti", "Ti", "Ti", "Ti", "Ti", "Ti", "Ti", "Ti", "Ti", "Ti", "Ti", "Ti", "Ti", "Ti", "Ti", "Ti", "Ti", "Ti", "Ti", "Ti", "Ti", "Ti", "Ti", "Ti", "Ti", "Ti", "Ti", "Ti", "Ti", "Ti", "Ti", "Ti", "Ti", "Ti", "Ti", "Ti", "Ti", "Ti", "Ti"], "cell": [[7.33775, 2.541871, 0.0], [1.46755, 7.625613, 0.0], [-0.807153, 4.109358, 27.962689]], "positions": [[0.026623, 4.550749, 22.176398], [5.825414, 6.242931, 24.492771], [1.443164, 7.153359, 22.154396], [-0.039264, 6.23098, 24.472934], [2.839313, 9.519885, 22.172895], [1.373653, 8.772107, 24.494245], [2.772875, 4.527202, 22.146873], [2.87773, 11.276286, 24.491378], [4.385766, 6.988224, 22.151148], [2.867953, 6.221687, 24.470263], [5.801226, 9.612466, 22.259482], [4.328165, 8.735731, 24.47146], [7.204472, 12.22364, 22.175711], [5.783534, 11.327519, 24.471704], [-0.05712, 4.52746, 26.816563], [8.087363, 9.731562, 1.180415], [1.414667, 7.071048, 26.822029], [0.752149, 2.10999, 1.174958], [2.874695, 9.606024, 26.821847], [2.220345, 4.650887, 1.187647], [4.339095, 12.153985, 26.8162], [3.68633, 7.198532, 1.180938], [4.343913, 7.060491, 26.81604], [3.691148, 2.105037, 1.180778], [5.809898, 9.608135, 26.809331], [5.155548, 4.652999, 1.175131], [7.278094, 12.149033, 26.82202], [6.615577, 7.187975, 1.174949], [2.20483, 8.016091, 3.504207], [8.003621, 9.708273, 5.82058], [2.246709, 2.931503, 3.525274], [0.825771, 2.035382, 5.821267], [3.702078, 5.523291, 3.525518], [2.229017, 4.646557, 5.737496], [5.16229, 8.037336, 3.526715], [3.644477, 7.270799, 5.84583], [5.152513, 2.982736, 3.5056], [5.257368, 9.73182, 5.850105], [6.65659, 5.486916, 3.502733], [5.19093, 4.739137, 5.824083], [8.069507, 8.028043, 3.524044], [6.587079, 7.105664, 5.842582], [1.187914, 5.883676, 19.805427], [6.852117, 8.249996, 17.506863], [4.00826, 4.930708, 19.802612], [2.271343, 4.645324, 17.484077], [0.864103, 8.848567, 19.831449], [6.462654, 11.196822, 17.506618], [3.422934, 7.851151, 19.801925], [1.804136, 7.528878, 17.486944], [6.150036, 6.64869, 19.827175], [4.536603, 6.490963, 17.485551], [3.073543, 10.793614, 19.823926], [-0.062819, 2.831692, 17.508059], [5.809677, 9.610839, 19.71884], [4.107738, 9.386911, 17.505388], [1.18703, 5.976793, 15.156475], [6.843214, 8.282229, 12.840503], [3.912207, 4.888755, 15.156302], [2.230226, 4.648986, 12.827987], [8.110665, 11.428146, 15.162122], [6.428339, 11.178031, 12.840684], [3.492051, 7.798444, 15.161759], [1.814521, 7.558761, 12.834696], [6.215722, 6.700261, 15.162282], [4.538192, 6.460579, 12.835219], [1.601905, 3.080992, 15.156294], [-0.080422, 2.830876, 12.834856], [5.800017, 9.610037, 15.168991], [4.118037, 9.370268, 12.840676], [1.178126, 6.009026, 10.490115], [6.842329, 8.375347, 8.191551], [3.922505, 4.872112, 10.49159], [2.220566, 4.648183, 8.278138], [8.093062, 11.42733, 10.488919], [4.9567, 3.465408, 8.173052], [3.493641, 7.768059, 10.511427], [1.880207, 7.610332, 8.169803], [6.226108, 6.730145, 10.510034], [4.607309, 6.407872, 8.195053], [1.567589, 3.0622, 10.49036], [7.16614, 5.410455, 8.165529], [5.7589, 9.613698, 10.512901], [4.021983, 9.328314, 8.194366]]}, "relaxed_by_dft_angstrom": {"symbols": ["Ti", "Ti", "Ti", "Ti", "Ti", "Ti", "Ti", "Ti", "Ti", "Ti", "Ti", "Ti", "Ti", "Ti", "Ti", "Ti", "Ti", "Ti", "Ti", "Ti", "Ti", "Ti", "Ti", "Ti", "Ti", "Ti", "Ti", "Ti", "Ti", "Ti", "Ti", "Ti", "Ti", "Ti", "Ti", "Ti", "Ti", "Ti", "Ti", "Ti", "Ti", "Ti", "Ti", "Ti", "Ti", "Ti", "Ti", "Ti", "Ti", "Ti", "Ti", "Ti", "Ti", "Ti", "Ti", "Ti", "Ti", "Ti", "Ti", "Ti", "Ti", "Ti", "Ti", "Ti", "Ti", "Ti", "Ti", "Ti", "Ti", "Ti", "Ti", "Ti", "Ti", "Ti", "Ti", "Ti", "Ti", "Ti", "Ti", "Ti", "Ti", "Ti", "Ti", "Ti"], "cell": [[7.33775, 2.541871, 0.0], [1.46755, 7.625613, 0.0], [-0.807153, 4.109358, 27.962689]], "positions": [[0.007538, 4.531087, 22.194856], [5.830472, 6.239214, 24.503041], [1.451933, 7.139139, 22.212168], [-0.025719, 6.205534, 24.46635], [2.840224, 9.545436, 22.193443], [1.378052, 8.770845, 24.504069], [2.784829, 4.533236, 22.210653], [2.882158, 11.272352, 24.502992], [4.376082, 6.989799, 22.211891], [2.869798, 6.218972, 24.490351], [5.806058, 9.609981, 22.290383], [4.308313, 8.737464, 24.465899], [7.233891, 12.211301, 22.194242], [5.804477, 11.345759, 24.466899], [-0.050602, 4.526741, 26.825124], [8.080845, 9.732282, 1.171854], [1.408092, 7.073894, 26.839852], [0.749481, 2.105907, 1.159146], [2.868053, 9.599207, 26.83786], [2.221505, 4.652288, 1.194995], [4.342495, 12.149384, 26.834923], [3.684075, 7.195319, 1.170644], [4.346168, 7.063703, 26.826334], [3.687748, 2.109639, 1.162055], [5.808738, 9.606734, 26.801983], [5.16219, 4.659815, 1.159118], [7.280762, 12.153115, 26.837832], [6.622151, 7.185128, 1.157126], [2.199771, 8.019809, 3.493937], [8.022705, 9.727936, 5.802122], [2.225766, 2.913264, 3.530079], [0.796352, 2.047722, 5.802736], [3.72193, 5.521559, 3.531079], [2.224185, 4.649041, 5.706595], [5.160445, 8.040051, 3.506627], [3.654161, 7.269223, 5.785087], [5.148085, 2.986671, 3.493986], [5.245414, 9.725786, 5.786325], [6.652191, 5.488178, 3.492909], [5.190019, 4.713587, 5.803535], [8.055962, 8.053489, 3.530628], [6.578311, 7.119883, 5.78481], [1.196551, 5.907739, 19.784879], [6.871194, 8.244237, 17.512423], [3.976363, 4.930169, 19.78408], [2.26679, 4.645786, 17.474254], [0.855242, 8.858607, 19.767669], [6.449977, 11.221532, 17.511423], [3.433357, 7.825809, 19.783466], [1.798564, 7.526868, 17.47533], [6.159613, 6.646559, 19.766432], [4.530526, 6.489388, 17.475281], [3.060123, 10.783664, 19.766154], [-0.06554, 2.829856, 17.487971], [5.804268, 9.610326, 19.68794], [4.085717, 9.368309, 17.511972], [1.190667, 5.967999, 15.140462], [6.839576, 8.291023, 12.856516], [3.911244, 4.893536, 15.140491], [2.229669, 4.650717, 12.820639], [8.1058, 11.425136, 15.143399], [6.421177, 11.177827, 12.858508], [3.485732, 7.800195, 15.153199], [1.815423, 7.554941, 12.844989], [6.21482, 6.704081, 15.151989], [4.544511, 6.458828, 12.843779], [1.609066, 3.081195, 15.13847], [-0.075557, 2.833887, 12.853579], [5.800575, 9.608305, 15.176339], [4.118999, 9.365486, 12.856487], [1.159049, 6.014785, 10.484555], [6.833692, 8.351283, 8.212099], [3.944527, 4.890713, 10.485006], [2.225975, 4.648697, 8.309038], [8.095783, 11.429166, 10.509007], [4.970121, 3.475358, 8.230824], [3.499718, 7.769634, 10.521697], [1.87063, 7.612464, 8.230546], [6.23168, 6.732154, 10.521648], [4.596886, 6.433213, 8.213512], [1.580266, 3.03749, 10.485555], [7.175001, 5.400415, 8.229309], [5.763454, 9.613237, 10.522724], [4.05388, 9.328853, 8.212898]]}}, {"cell": "Σ7(0001) twist boundary with one Na", "site": "in place of one Ti, 0.1 Å from site 1, with like sites only 2.60 Å apart, 10 neighbours at 2.61–3.12 Å and the next at 3.84", "energy_from_the_grain_eV": -0.279, "k_mesh": [5, 5, 1], "energy_eV": -209346.38519376214, "stress_GPa": [[-0.1794, 0.0106, 0.0372], [0.0106, -0.1804, -0.0075], [0.0372, -0.0075, -0.6738]], "total_site_moment_bohr_magnetons": 0.0, "start_made_by": "relaxation in the learned potential PET-MAD", "start_angstrom": {"symbols": ["Ti", "Ti", "Ti", "Ti", "Ti", "Ti", "Ti", "Ti", "Ti", "Ti", "Ti", "Ti", "Ti", "Ti", "Ti", "Ti", "Ti", "Ti", "Ti", "Ti", "Ti", "Ti", "Ti", "Ti", "Ti", "Ti", "Ti", "Ti", "Ti", "Ti", "Ti", "Ti", "Ti", "Ti", "Ti", "Ti", "Ti", "Ti", "Ti", "Ti", "Ti", "Ti", "Ti", "Ti", "Ti", "Ti", "Ti", "Ti", "Ti", "Ti", "Ti", "Ti", "Ti", "Ti", "Ti", "Ti", "Ti", "Ti", "Ti", "Ti", "Ti", "Ti", "Ti", "Ti", "Ti", "Ti", "Ti", "Ti", "Ti", "Ti", "Ti", "Ti", "Ti", "Na", "Ti", "Ti", "Ti", "Ti", "Ti", "Ti", "Ti", "Ti", "Ti", "Ti"], "cell": [[7.33775, 2.541871, 0.0], [1.46755, 7.625613, 0.0], [-0.807153, 4.109358, 27.962689]], "positions": [[0.005664, 4.534799, 22.200519], [5.827173, 6.243496, 24.500506], [1.450022, 7.139653, 22.220159], [-0.028422, 6.209695, 24.46548], [2.838244, 9.545356, 22.194345], [1.374686, 8.775783, 24.502063], [2.783256, 4.534286, 22.21234], [2.879821, 11.275585, 24.500461], [4.376596, 6.986196, 22.211791], [2.867136, 6.222517, 24.489393], [5.804821, 9.612539, 22.293085], [4.304729, 8.740113, 24.46359], [7.233482, 12.212934, 22.197656], [5.801285, 11.349916, 24.465214], [-0.052254, 4.52731, 26.815983], [8.078748, 9.739033, 1.160596], [1.408061, 7.074669, 26.831261], [0.74777, 2.105861, 1.148146], [2.869014, 9.602451, 26.827917], [2.221356, 4.656414, 1.165597], [4.34153, 12.151796, 26.824101], [3.680242, 7.204874, 1.155265], [4.344754, 7.06764, 26.816577], [3.695319, 2.113868, 1.146962], [5.809255, 9.608419, 26.792327], [5.166249, 4.662417, 1.147832], [7.278229, 12.155608, 26.828212], [6.618622, 7.181856, 1.141436], [2.197385, 8.01519, 3.484063], [8.031523, 9.711414, 5.815169], [2.221361, 2.90078, 3.502926], [0.806119, 2.058311, 5.814028], [3.73679, 5.523041, 3.50269], [2.221593, 4.647597, 5.58882], [5.161253, 8.040411, 3.481781], [3.659158, 7.253324, 5.757976], [5.148539, 2.99136, 3.484334], [5.232866, 9.729621, 5.758453], [6.65758, 5.488209, 3.48269], [5.176276, 4.710345, 5.814254], [8.048008, 8.065243, 3.502265], [6.589506, 7.127315, 5.758192], [1.206909, 5.908352, 19.800064], [6.87745, 8.243268, 17.534649], [3.983901, 4.929897, 19.797817], [2.270016, 4.646938, 17.486926], [0.863365, 8.860011, 19.781958], [6.453125, 11.224856, 17.529501], [3.439837, 7.828612, 19.793155], [1.800171, 7.527081, 17.495548], [6.16868, 6.643467, 19.78034], [4.532777, 6.490471, 17.496633], [3.071947, 10.780724, 19.775451], [-0.059954, 2.828141, 17.507277], [5.814849, 9.608246, 19.701857], [4.090654, 9.370283, 17.531217], [1.199048, 5.967452, 15.169944], [6.844868, 8.294724, 12.894265], [3.911567, 4.895464, 15.169711], [2.232834, 4.65415, 12.780417], [8.11081, 11.427946, 15.167149], [6.424774, 11.174846, 12.891684], [3.490599, 7.806111, 15.182779], [1.821277, 7.560659, 12.879933], [6.216015, 6.706742, 15.18282], [4.548546, 6.458508, 12.880757], [1.615922, 3.089781, 15.16722], [-0.076363, 2.835705, 12.889944], [5.808375, 9.608083, 15.206044], [4.119674, 9.367451, 12.895017], [1.144591, 6.050358, 10.565421], [6.771958, 8.342566, 8.231339], [3.984814, 4.892253, 10.565563], [2.233867, 4.641935, 8.221394], [8.097997, 11.431905, 10.531929], [5.053772, 3.390315, 8.238762], [3.505918, 7.751456, 10.550594], [1.906146, 7.707217, 8.24417], [6.253581, 6.744875, 10.550955], [4.63447, 6.48776, 8.228372], [1.563487, 3.007367, 10.569223], [7.077956, 5.368258, 8.242153], [5.747217, 9.622971, 10.550398], [4.0921, 9.270143, 8.22815]]}, "relaxed_by_dft_angstrom": {"symbols": ["Ti", "Ti", "Ti", "Ti", "Ti", "Ti", "Ti", "Ti", "Ti", "Ti", "Ti", "Ti", "Ti", "Ti", "Ti", "Ti", "Ti", "Ti", "Ti", "Ti", "Ti", "Ti", "Ti", "Ti", "Ti", "Ti", "Ti", "Ti", "Ti", "Ti", "Ti", "Ti", "Ti", "Ti", "Ti", "Ti", "Ti", "Ti", "Ti", "Ti", "Ti", "Ti", "Ti", "Ti", "Ti", "Ti", "Ti", "Ti", "Ti", "Ti", "Ti", "Ti", "Ti", "Ti", "Ti", "Ti", "Ti", "Ti", "Ti", "Ti", "Ti", "Ti", "Ti", "Ti", "Ti", "Ti", "Ti", "Ti", "Ti", "Ti", "Ti", "Ti", "Ti", "Na", "Ti", "Ti", "Ti", "Ti", "Ti", "Ti", "Ti", "Ti", "Ti", "Ti"], "cell": [[7.33775, 2.541871, 0.0], [1.46755, 7.625613, 0.0], [-0.807153, 4.109358, 27.962689]], "positions": [[0.00829, 4.533135, 22.199792], [5.83261, 6.241743, 24.502199], [1.454907, 7.139982, 22.216913], [-0.024375, 6.20691, 24.467441], [2.842776, 9.547212, 22.197786], [1.378832, 8.771059, 24.501252], [2.785609, 4.535958, 22.214821], [2.88427, 11.273083, 24.500941], [4.376847, 6.989779, 22.220311], [2.869882, 6.219101, 24.486287], [5.806915, 9.610889, 22.296508], [4.309046, 8.738552, 24.468553], [7.234612, 12.211089, 22.200339], [5.804128, 11.347924, 24.467778], [-0.05025, 4.527111, 26.818], [8.077862, 9.7355, 1.158688], [1.408638, 7.076088, 26.833593], [0.748533, 2.104631, 1.146226], [2.867976, 9.602123, 26.83243], [2.220503, 4.65383, 1.171062], [4.341866, 12.150808, 26.829954], [3.679637, 7.196331, 1.157255], [4.345592, 7.066031, 26.819292], [3.688033, 2.115095, 1.147703], [5.810526, 9.609541, 26.795058], [5.164211, 4.662726, 1.145775], [7.2804, 12.155176, 26.832169], [6.624187, 7.184392, 1.143902], [2.190285, 8.021839, 3.470462], [8.000689, 9.730831, 5.81583], [2.211372, 2.910144, 3.513217], [0.808371, 2.03008, 5.81515], [3.73222, 5.513632, 3.514494], [2.221208, 4.651784, 5.645427], [5.16047, 8.041092, 3.484034], [3.648709, 7.281226, 5.75114], [5.152526, 2.996593, 3.46952], [5.256652, 9.728574, 5.749212], [6.656527, 5.483409, 3.470113], [5.200069, 4.734098, 5.81517], [8.056453, 8.070231, 3.51463], [6.569681, 7.112724, 5.753735], [1.198755, 5.907199, 19.795952], [6.874815, 8.243112, 17.532381], [3.977149, 4.927791, 19.797493], [2.270256, 4.644042, 17.48235], [0.858892, 8.860279, 19.786002], [6.453418, 11.223513, 17.532437], [3.437577, 7.828792, 19.801336], [1.799358, 7.525485, 17.498973], [6.162485, 6.642991, 19.782169], [4.531181, 6.48775, 17.498676], [3.063023, 10.783022, 19.777977], [-0.058415, 2.828953, 17.513546], [5.809262, 9.608611, 19.70549], [4.090199, 9.370718, 17.532419], [1.203776, 5.963784, 15.169548], [6.842618, 8.292949, 12.895552], [3.907111, 4.887222, 15.169517], [2.2325, 4.650987, 12.738301], [8.110477, 11.424429, 15.17761], [6.435372, 11.167682, 12.884587], [3.49048, 7.804727, 15.191744], [1.825803, 7.56894, 12.870995], [6.214063, 6.70133, 15.190115], [4.55146, 6.460597, 12.882848], [1.612906, 3.091464, 15.167493], [-0.083623, 2.831929, 12.879685], [5.809264, 9.605279, 15.214685], [4.124212, 9.364759, 12.895652], [1.127416, 6.071986, 10.597995], [6.76021, 8.357601, 8.197946], [4.018581, 4.893546, 10.599101], [2.233307, 4.647382, 8.25566], [8.100602, 11.429081, 10.541469], [5.071883, 3.353559, 8.178223], [3.512882, 7.741845, 10.57243], [1.93309, 7.755181, 8.179032], [6.25887, 6.752723, 10.573147], [4.648675, 6.50052, 8.196791], [1.554624, 2.976126, 10.599098], [7.026714, 5.37821, 8.176974], [5.740156, 9.62157, 10.572495], [4.094213, 9.254872, 8.194901]]}}, {"cell": "Σ7(0001) twist boundary with one Na", "site": "in place of one Ti, 0.2 Å from site 2, with like sites only 2.93 Å apart, 12 neighbours at 2.69–3.43 Å and the next at 3.86", "energy_from_the_grain_eV": -0.204, "k_mesh": [5, 5, 1], "energy_eV": -209346.30418541442, "stress_GPa": [[-0.1167, 0.0158, -0.0524], [0.0158, -0.0516, -0.3289], [-0.0524, -0.3289, -0.8546]], "total_site_moment_bohr_magnetons": 0.0, "start_made_by": "relaxation in the learned potential PET-MAD", "start_angstrom": {"symbols": ["Ti", "Ti", "Ti", "Ti", "Ti", "Ti", "Ti", "Ti", "Ti", "Ti", "Ti", "Ti", "Ti", "Ti", "Ti", "Ti", "Ti", "Ti", "Ti", "Ti", "Ti", "Ti", "Ti", "Ti", "Ti", "Ti", "Ti", "Ti", "Ti", "Ti", "Ti", "Ti", "Ti", "Ti", "Ti", "Ti", "Ti", "Ti", "Ti", "Ti", "Ti", "Ti", "Ti", "Ti", "Ti", "Ti", "Ti", "Ti", "Ti", "Ti", "Ti", "Ti", "Ti", "Ti", "Ti", "Ti", "Ti", "Ti", "Ti", "Ti", "Ti", "Ti", "Ti", "Ti", "Ti", "Ti", "Ti", "Ti", "Ti", "Ti", "Ti", "Ti", "Ti", "Ti", "Ti", "Na", "Ti", "Ti", "Ti", "Ti", "Ti", "Ti", "Ti", "Ti"], "cell": [[7.33775, 2.541871, 0.0], [1.46755, 7.625613, 0.0], [-0.807153, 4.109358, 27.962689]], "positions": [[0.001471, 4.454667, 22.18537], [5.80297, 6.158832, 24.489952], [1.448885, 7.086056, 22.226857], [-0.039203, 6.114231, 24.457332], [2.829517, 9.500171, 22.189304], [1.357104, 8.687292, 24.505054], [2.798041, 4.45809, 22.24511], [2.85605, 11.187049, 24.508039], [4.36244, 6.923073, 22.180213], [2.85332, 6.135968, 24.489535], [5.795044, 9.526633, 22.29265], [4.284824, 8.648817, 24.463727], [7.203341, 12.139323, 22.221856], [5.783107, 11.245384, 24.476353], [-0.083526, 4.40769, 26.810828], [8.045141, 9.583616, 1.1525], [1.379995, 6.953735, 26.826988], [0.708266, 1.959799, 1.141576], [2.843434, 9.481296, 26.828151], [2.176473, 4.498415, 1.175906], [4.312281, 12.034317, 26.832684], [3.64514, 7.049438, 1.153248], [4.315925, 6.946565, 26.820445], [3.647676, 1.961714, 1.151433], [5.780429, 9.487779, 26.793299], [5.126278, 4.514681, 1.134179], [7.252404, 12.039541, 26.827609], [6.586986, 7.043094, 1.146299], [2.166898, 7.869612, 3.453936], [8.047469, 9.535375, 5.720563], [2.172614, 2.720686, 3.506592], [0.678063, 1.875272, 5.828704], [3.639282, 5.323503, 3.505549], [2.145119, 4.385928, 5.716224], [5.121795, 7.824336, 3.495484], [3.566844, 6.989859, 5.739549], [5.104262, 2.812385, 3.503218], [5.181546, 9.454775, 5.705537], [6.607098, 5.330992, 3.483439], [5.12448, 4.551633, 5.684256], [8.018066, 7.872135, 3.509559], [6.539034, 6.975038, 5.853927], [1.20691, 5.962632, 19.783334], [6.890769, 8.344169, 17.528543], [3.973672, 5.0023, 19.81535], [2.287718, 4.733233, 17.501745], [0.890116, 8.927352, 19.803203], [6.475394, 11.324791, 17.530368], [3.46412, 7.896954, 19.779286], [1.817898, 7.624704, 17.500388], [6.17323, 6.725645, 19.741096], [4.544419, 6.578065, 17.484533], [3.077492, 10.826981, 19.791993], [-0.042328, 2.919496, 17.508358], [5.827632, 9.696332, 19.700578], [4.117978, 9.46125, 17.524042], [1.230435, 6.090596, 15.171185], [6.886707, 8.447514, 12.894367], [3.949414, 5.014811, 15.169407], [2.273053, 4.810632, 12.867546], [8.132292, 11.546809, 15.175882], [6.457595, 11.340803, 12.824578], [3.516898, 7.927983, 15.170133], [1.857912, 7.700734, 12.874873], [6.248026, 6.833153, 15.178338], [4.586089, 6.625547, 12.877188], [1.640237, 3.205518, 15.169233], [-0.030138, 2.983909, 12.898883], [5.836926, 9.742151, 15.202001], [4.157968, 9.514524, 12.889607], [1.181482, 6.198143, 10.505958], [6.904704, 8.405166, 8.212481], [3.976333, 5.128861, 10.554032], [2.246015, 4.895848, 8.310758], [8.187087, 11.608358, 10.601789], [5.011315, 3.669366, 8.229611], [3.532291, 7.977961, 10.508787], [1.967759, 7.684456, 8.183061], [6.2813, 6.883722, 10.568249], [4.687769, 6.763262, 8.237621], [1.685556, 3.257318, 10.525644], [7.357268, 5.618543, 8.311695], [5.798192, 9.748693, 10.594645], [4.010988, 9.547535, 8.221538]]}, "relaxed_by_dft_angstrom": {"symbols": ["Ti", "Ti", "Ti", "Ti", "Ti", "Ti", "Ti", "Ti", "Ti", "Ti", "Ti", "Ti", "Ti", "Ti", "Ti", "Ti", "Ti", "Ti", "Ti", "Ti", "Ti", "Ti", "Ti", "Ti", "Ti", "Ti", "Ti", "Ti", "Ti", "Ti", "Ti", "Ti", "Ti", "Ti", "Ti", "Ti", "Ti", "Ti", "Ti", "Ti", "Ti", "Ti", "Ti", "Ti", "Ti", "Ti", "Ti", "Ti", "Ti", "Ti", "Ti", "Ti", "Ti", "Ti", "Ti", "Ti", "Ti", "Ti", "Ti", "Ti", "Ti", "Ti", "Ti", "Ti", "Ti", "Ti", "Ti", "Ti", "Ti", "Ti", "Ti", "Ti", "Ti", "Ti", "Ti", "Na", "Ti", "Ti", "Ti", "Ti", "Ti", "Ti", "Ti", "Ti"], "cell": [[7.33775, 2.541871, 0.0], [1.46755, 7.625613, 0.0], [-0.807153, 4.109358, 27.962689]], "positions": [[-0.009363, 4.437628, 22.189954], [5.79791, 6.14404, 24.483908], [1.43968, 7.057749, 22.243413], [-0.044555, 6.101862, 24.460354], [2.820248, 9.481358, 22.185879], [1.357533, 8.676837, 24.503641], [2.794103, 4.441745, 22.237857], [2.854383, 11.175652, 24.506458], [4.355048, 6.906768, 22.180781], [2.861553, 6.128738, 24.485881], [5.786802, 9.509292, 22.293821], [4.285055, 8.639507, 24.463393], [7.194501, 12.111767, 22.218318], [5.782776, 11.229922, 24.478127], [-0.080244, 4.404431, 26.810551], [8.057553, 9.603474, 1.143247], [1.386245, 6.953973, 26.826948], [0.713135, 1.981372, 1.134316], [2.8503, 9.486203, 26.824658], [2.185738, 4.513216, 1.158739], [4.314455, 12.037075, 26.82617], [3.653384, 7.068079, 1.155121], [4.319101, 6.952772, 26.822221], [3.660266, 1.96845, 1.148043], [5.780369, 9.48676, 26.800157], [5.128534, 4.528525, 1.136353], [7.252097, 12.042813, 26.825728], [6.590599, 7.04973, 1.144897], [2.196564, 7.911246, 3.452333], [8.052697, 9.550127, 5.672721], [2.181096, 2.765559, 3.483078], [0.732701, 1.90535, 5.835877], [3.607946, 5.375051, 3.497785], [2.133041, 4.438228, 5.686002], [5.143725, 7.835372, 3.505101], [3.577197, 7.047709, 5.779431], [5.106064, 2.827694, 3.494308], [5.160464, 9.524993, 5.699235], [6.633364, 5.357964, 3.485586], [5.133866, 4.599389, 5.656791], [8.013284, 7.874353, 3.486223], [6.546964, 7.004663, 5.864956], [1.217623, 5.99244, 19.789519], [6.895315, 8.357029, 17.534606], [3.984652, 5.016423, 19.821477], [2.293434, 4.745592, 17.507832], [0.890444, 8.948377, 19.793549], [6.478643, 11.325331, 17.525569], [3.475006, 7.920679, 19.780016], [1.825824, 7.640703, 17.506625], [6.186523, 6.747012, 19.747491], [4.551239, 6.582558, 17.486312], [3.083493, 10.849046, 19.798093], [-0.034327, 2.922054, 17.514048], [5.834043, 9.716293, 19.70863], [4.132665, 9.474175, 17.524597], [1.235809, 6.088931, 15.188136], [6.888023, 8.431769, 12.906025], [3.955936, 5.002787, 15.171017], [2.265415, 4.793181, 12.884866], [8.122524, 11.539515, 15.172216], [6.455212, 11.332319, 12.777171], [3.51622, 7.925005, 15.18166], [1.857596, 7.686233, 12.872165], [6.248748, 6.833416, 15.188149], [4.574827, 6.610764, 12.888248], [1.636235, 3.19758, 15.187807], [-0.029101, 2.963438, 12.905559], [5.840348, 9.748792, 15.195118], [4.159739, 9.503161, 12.889622], [1.20193, 6.150401, 10.542569], [6.894592, 8.385994, 8.230011], [3.930207, 5.112013, 10.569736], [2.172803, 4.827142, 8.285353], [8.21153, 11.577752, 10.603073], [4.981752, 3.647556, 8.169666], [3.540811, 7.968294, 10.548896], [1.973345, 7.623078, 8.162227], [6.275358, 6.844959, 10.609238], [4.661675, 6.727942, 8.254079], [1.681606, 3.235848, 10.565797], [7.328878, 5.619552, 8.288856], [5.798192, 9.695873, 10.605719], [3.961913, 9.496169, 8.185235]]}}, {"cell": "Σ7(0001) twist boundary with one Na", "site": "in place of one Ti, 0.1 Å from site 7, with like sites only 2.86 Å apart, 12 neighbours at 2.95–3.01 Å and the next at 4.06", "energy_from_the_grain_eV": -0.063, "k_mesh": [5, 5, 1], "energy_eV": -209346.171658854, "stress_GPa": [[-0.0099, -0.0092, 0.0772], [-0.0092, -0.0131, 0.0131], [0.0772, 0.0131, -0.5954]], "total_site_moment_bohr_magnetons": 0.0, "start_made_by": "relaxation in the learned potential PET-MAD", "start_angstrom": {"symbols": ["Ti", "Ti", "Ti", "Ti", "Ti", "Ti", "Ti", "Ti", "Ti", "Ti", "Ti", "Ti", "Ti", "Ti", "Ti", "Ti", "Ti", "Ti", "Ti", "Na", "Ti", "Ti", "Ti", "Ti", "Ti", "Ti", "Ti", "Ti", "Ti", "Ti", "Ti", "Ti", "Ti", "Ti", "Ti", "Ti", "Ti", "Ti", "Ti", "Ti", "Ti", "Ti", "Ti", "Ti", "Ti", "Ti", "Ti", "Ti", "Ti", "Ti", "Ti", "Ti", "Ti", "Ti", "Ti", "Ti", "Ti", "Ti", "Ti", "Ti", "Ti", "Ti", "Ti", "Ti", "Ti", "Ti", "Ti", "Ti", "Ti", "Ti", "Ti", "Ti", "Ti", "Ti", "Ti", "Ti", "Ti", "Ti", "Ti", "Ti", "Ti", "Ti", "Ti", "Ti"], "cell": [[7.33775, 2.541871, 0.0], [1.46755, 7.625613, 0.0], [-0.807153, 4.109358, 27.962689]], "positions": [[0.003831, 4.535611, 22.178944], [5.822861, 6.240067, 24.480678], [1.447411, 7.14324, 22.207715], [-0.029974, 6.20621, 24.445111], [2.827748, 9.542279, 22.176508], [1.37904, 8.774488, 24.55429], [2.783951, 4.53251, 22.200377], [2.8762, 11.279352, 24.483255], [4.377533, 6.981359, 22.190693], [2.870332, 6.21958, 24.474863], [5.796653, 9.608077, 22.271037], [4.300805, 8.742096, 24.444589], [7.233383, 12.206379, 22.182466], [5.797905, 11.342113, 24.451073], [-0.065163, 4.504945, 26.811375], [8.073951, 9.796082, 1.174646], [1.415161, 7.028334, 26.789476], [0.697977, 2.074165, 1.16326], [2.897429, 9.635915, 26.785911], [2.216302, 4.653656, 1.222856], [4.338137, 12.14885, 26.828717], [3.664956, 7.303192, 1.175327], [4.328429, 7.08588, 26.812758], [3.782521, 2.072964, 1.168746], [5.831501, 9.609898, 26.791859], [5.20895, 4.638176, 1.162683], [7.225819, 12.168402, 26.788514], [6.534996, 7.122403, 1.163478], [2.184318, 8.002989, 3.518417], [8.015432, 9.738999, 5.837801], [2.227824, 2.863083, 3.585354], [0.796729, 2.049245, 5.832672], [3.759739, 5.560907, 3.586346], [2.217548, 4.656229, 5.678966], [5.152708, 8.043425, 3.529854], [3.652181, 7.274103, 5.815563], [5.130716, 3.012084, 3.516908], [5.242821, 9.731866, 5.810542], [6.67132, 5.493796, 3.517699], [5.188469, 4.722427, 5.834603], [7.993774, 8.082658, 3.591007], [6.569167, 7.123601, 5.817515], [1.21199, 5.909069, 19.783078], [6.881273, 8.241841, 17.512526], [3.989102, 4.929014, 19.782753], [2.276051, 4.645561, 17.475236], [0.871551, 8.859954, 19.775493], [6.458846, 11.221991, 17.511558], [3.443289, 7.829422, 19.774423], [1.80605, 7.527038, 17.476883], [6.173377, 6.643004, 19.758293], [4.538158, 6.489675, 17.475915], [3.078553, 10.779731, 19.758473], [-0.057227, 2.82734, 17.488655], [5.82023, 9.606476, 19.680197], [4.095695, 9.367775, 17.510325], [1.200025, 5.968197, 15.146197], [6.84711, 8.289865, 12.869175], [3.919884, 4.894366, 15.146544], [2.237435, 4.648756, 12.830862], [8.115501, 11.426131, 15.150242], [6.428916, 11.178343, 12.869396], [3.494697, 7.801109, 15.157964], [1.821236, 7.553173, 12.857788], [6.223196, 6.704185, 15.157196], [4.550768, 6.457191, 12.855566], [1.618205, 3.082725, 15.143594], [-0.066281, 2.831456, 12.864743], [5.810794, 9.609391, 15.181345], [4.126437, 9.36558, 12.868246], [1.17114, 6.009527, 10.499813], [6.842399, 8.347549, 8.245508], [3.947698, 4.888287, 10.496972], [2.234173, 4.645572, 8.308895], [8.102211, 11.427332, 10.52655], [4.978663, 3.468623, 8.248457], [3.507278, 7.771267, 10.542072], [1.87898, 7.605683, 8.259455], [6.238511, 6.730128, 10.541659], [4.604115, 6.434105, 8.23877], [1.58791, 3.040765, 10.497305], [7.179241, 5.398861, 8.252287], [5.771679, 9.612438, 10.540909], [4.062633, 9.324468, 8.239184]]}, "relaxed_by_dft_angstrom": {"symbols": ["Ti", "Ti", "Ti", "Ti", "Ti", "Ti", "Ti", "Ti", "Ti", "Ti", "Ti", "Ti", "Ti", "Ti", "Ti", "Ti", "Ti", "Ti", "Ti", "Na", "Ti", "Ti", "Ti", "Ti", "Ti", "Ti", "Ti", "Ti", "Ti", "Ti", "Ti", "Ti", "Ti", "Ti", "Ti", "Ti", "Ti", "Ti", "Ti", "Ti", "Ti", "Ti", "Ti", "Ti", "Ti", "Ti", "Ti", "Ti", "Ti", "Ti", "Ti", "Ti", "Ti", "Ti", "Ti", "Ti", "Ti", "Ti", "Ti", "Ti", "Ti", "Ti", "Ti", "Ti", "Ti", "Ti", "Ti", "Ti", "Ti", "Ti", "Ti", "Ti", "Ti", "Ti", "Ti", "Ti", "Ti", "Ti", "Ti", "Ti", "Ti", "Ti", "Ti", "Ti"], "cell": [[7.33775, 2.541871, 0.0], [1.46755, 7.625613, 0.0], [-0.807153, 4.109358, 27.962689]], "positions": [[0.003683, 4.538939, 22.167334], [5.826489, 6.235935, 24.469306], [1.441442, 7.14678, 22.217245], [-0.027836, 6.205346, 24.440719], [2.821669, 9.540726, 22.18896], [1.376117, 8.766258, 24.591642], [2.779373, 4.531972, 22.184585], [2.880805, 11.269867, 24.470806], [4.370082, 6.976487, 22.187013], [2.866594, 6.215899, 24.458375], [5.790114, 9.600768, 22.265654], [4.303603, 8.737537, 24.438338], [7.23999, 12.195595, 22.195061], [5.801053, 11.346059, 24.437644], [-0.059516, 4.508817, 26.781381], [8.068327, 9.792385, 1.169178], [1.416103, 7.014039, 26.81199], [0.702231, 2.068367, 1.153841], [2.912512, 9.637998, 26.806878], [2.213841, 4.65207, 1.251602], [4.335051, 12.144824, 26.800841], [3.671068, 7.283294, 1.167715], [4.334584, 7.077206, 26.781039], [3.765068, 2.07282, 1.154783], [5.823443, 9.609682, 26.758541], [5.209526, 4.63721, 1.152005], [7.218915, 12.176143, 26.807938], [6.543486, 7.13669, 1.150528], [2.18387, 8.010563, 3.541978], [8.015246, 9.741828, 5.848206], [2.220166, 2.848761, 3.585595], [0.790652, 2.048081, 5.843284], [3.778731, 5.562239, 3.583958], [2.220276, 4.656895, 5.676908], [5.155155, 8.045241, 3.538633], [3.656508, 7.288658, 5.823096], [5.139413, 3.007931, 3.538692], [5.249797, 9.723452, 5.818098], [6.665204, 5.488602, 3.534278], [5.194125, 4.721647, 5.842855], [7.991724, 8.098414, 3.585707], [6.560644, 7.123014, 5.818472], [1.212748, 5.913278, 19.785331], [6.884947, 8.243479, 17.507514], [3.986401, 4.930857, 19.775009], [2.277599, 4.646786, 17.473628], [0.86773, 8.865357, 19.7798], [6.464491, 11.225152, 17.510602], [3.445884, 7.835457, 19.775589], [1.805552, 7.530275, 17.482077], [6.171304, 6.648697, 19.750227], [4.537571, 6.49402, 17.473287], [3.072618, 10.784908, 19.761476], [-0.05588, 2.825996, 17.492355], [5.82043, 9.611158, 19.677293], [4.098354, 9.37094, 17.508649], [1.201292, 5.969183, 15.148209], [6.84832, 8.290753, 12.868395], [3.920069, 4.892764, 15.146053], [2.23717, 4.650271, 12.831849], [8.1147, 11.424307, 15.152082], [6.427825, 11.180358, 12.870227], [3.492333, 7.801125, 15.159114], [1.822046, 7.552608, 12.858042], [6.2223, 6.703367, 15.157325], [4.551247, 6.458001, 12.855022], [1.617149, 3.083334, 15.145434], [-0.065026, 2.833737, 12.866318], [5.810821, 9.609396, 15.182392], [4.126618, 9.367269, 12.868146], [1.170888, 6.005417, 10.498903], [6.840533, 8.347167, 8.241366], [3.942989, 4.889472, 10.497796], [2.233076, 4.646749, 8.304686], [8.101447, 11.42837, 10.52786], [4.98096, 3.470449, 8.255075], [3.507146, 7.772111, 10.543852], [1.876796, 7.613714, 8.261925], [6.237109, 6.729811, 10.542411], [4.601055, 6.434742, 8.240639], [1.591918, 3.042912, 10.498049], [7.176575, 5.396735, 8.258328], [5.773133, 9.611593, 10.542971], [4.063316, 9.327485, 8.238948]]}}], "run_times": ["r²SCAN lattice constants in the DFT code (2 atoms): 86 s on 16 vCPUs (Intel Xeon).", "r²SCAN equation of state in the DFT code (2 atoms): 23 s on 16 vCPUs (Intel Xeon).", "vibrations with the learned potential PET-MAD (96 atoms): 45 s on 16 vCPUs (AMD EPYC).", "search for sites, and vibrations, with the learned potential PET-MAD, 4 runs (84 to 112 atoms): 67 to 337 s each on 16 vCPUs (AMD EPYC, Intel Xeon).", "r²SCAN relaxation, 14 runs (84 to 112 atoms): 31 to 945 s each on 16 vCPUs (AMD EPYC, Intel Xeon).", "search for the boundary's structure with the learned potential PET-MAD, 3 runs (84 to 112 atoms): 113 to 236 s each on 16 vCPUs (AMD EPYC, Intel Xeon)."]}